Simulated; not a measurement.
{"material": "K in Ta at 800 K", "family": "solutes at the grain boundaries of liners, plugs and other chip metals", "design": {"metal": "Ta", "solute": "K", "kelvin": 800}, "subject": "A solute's segregation to high-angle grain boundaries of a metal", "method": "The DFT code: r²SCAN with PAW at 420 eV and Gaussian smearing of 0.2 eV, extrapolated to none, with spin where the host is Co, and a starting spin on solutes that may keep one. One solute lies in a crystal of 96 to 128 atoms, or at one of three high-angle boundaries in a periodic bicrystal of 80 to 112. The learned potential PET-OMat (or PET-MAD, for Ti, and for O and F in Co, Mo and W) picks up to four sites at each, and DFT relaxes them. The boundaries' widths, the harmonic vibrations and the thermal expansion come from such a potential. White and Coghlan's isotherm combines the sites. Each energy is corrected, from DFT's stress, for the strain that the cell would release if the grain could swell or the boundary widen. The boundary's stiffness is the potential's.", "check_against_measurements": {"summary": "No usable free energy of one solute was found measured in any of these metals, so the checks are on others. On fourteen pairs in Cu, Ni, Al, Pt and Nb, the change between two solutes was 0.28 eV off, against 0.46 for predicting no change, and on ten in Fe it was 0.55 against 0.35, mostly since P and S were 1.1 and 0.7 eV too strong, with nearly every large change in the right direction. The measured values were about 0.6 of ours, so the error grows with the strength. Four pairs in hcp metals were checked, which is too few for a verdict. Ca and Y in Mg (−0.37 and −0.25 eV) were near the −0.32 and −0.27 that we derived from single boundaries' profiles (Mouhib 2024, whose own value from the peak is about −0.16, and Robson 2016). Co and Cr in Zr were too strong by 1.2 and 0.5 eV, against tracer diffusion's −0.07 and 0 (Corvalán Moya 2007), and the cause is unchecked. In an as-grown Ru film, which needn't be at equilibrium, one impurity that segregates in our calculation wasn't enriched at the boundaries (Wang and co-workers). Nothing checks the deepest site or the added volume, and the clean boundaries' energies, which the reports print, failed a check against hot metals, by threefold in W and Mo.", "properties": {"free energy of segregation to the boundaries": {"bar": "unchecked", "least_change_taken_as_resolved": "0.7 eV"}}, "failed": {"a clean boundary's energy": "an error in a change of 0.60 in the logarithm, against a bar of 0.30 and 0.50 for predicting no change"}}, "limits": "Three ordered boundaries stand for a polycrystal's. The sites fill independently, so solutes neither attract nor repel one another, beyond their own images 5 to 10 Å away. Whether the solute would dissolve or precipitate isn't tested. A site is set aside if the boundary rebuilds around it and stays so without the solute. In the small cell one grain can slide about 1 Å towards a solute. Such sites are kept, and their number is rough. A solute with no preference comes out near −0.05 eV, since the sites that are counted can make several monolayers. The boundaries in Ti, hcp Co and Au include twins or other boundaries of low energy, since some that are more general rebuild in the potential. r²SCAN in the DFT code gives hcp Co a fault of −75 mJ/m², against a measured 27 (Korner 1983), and magnetises Pd, which is held nonmagnetic here. The causes are unchecked. A solute with spin starts from one state in each cell, and no lower one is sought. In test cells of non-magnetic metals, of which only Cu's had a grain boundary, other starts lowered none by more than 0.13 eV, except Co in Au (0.7 eV). At the twist boundaries of Ti and hcp Co, the k-mesh lacks some of the cell's symmetry along its long axis, which the DFT code may warn of. The effect wasn't measured.", "values": [{"property": "volume that one dissolved atom adds", "value": 9.411, "unit": "Å³"}, {"property": "free energy of segregation to the boundaries", "value": -1.885, "unit": "eV"}, {"property": "segregation energy at the deepest site that was calculated", "value": -2.056, "unit": "eV"}], "free_energy_of_segregation_eV_by_kelvin": {"400": -1.942, "500": -1.926, "600": -1.912, "700": -1.898, "800": -1.885, "900": -1.873}, "report": "Ta is bcc here, with a = 3.305 Å and a bulk modulus of 202 GPa.\nIn the grain, K (in place of one Ta, 14 neighbours at 2.99–3.37 Å and the next at 4.67) changes the volume by +9.41 Å³, or +52% of one Ta atom's. The learned potential PET-OMat relaxed that cell, and r²SCAN relaxed it further.\nThe energy to move one K from the grain to each site, without vibrations, so that a negative one attracts it. The learned potential PET-OMat picked and first relaxed these sites, and r²SCAN in the DFT code relaxed them further wherever its forces asked for that. A site's number names a place in that clean boundary, and is the same for every solute in this metal. Its count can take in other sites that are nearly alike.\n  Σ11(332) tilt, clean 1.24 J/m² at 0 K:\n    -1.88 eV, counted as 7.8 sites/nm² (in place of one Ta, with the grains slid, 12 neighbours at 2.97–3.39 Å and the next at 3.84)\n  Σ5(310) tilt, clean 1.55 J/m² at 0 K:\n    -2.06 eV, counted as 11.6 sites/nm² (in place of one Ta, 0.1 Å from site 1, with like sites only 2.94 Å apart, 15 neighbours at 2.74–3.84 Å and the next at 4.33)\n    -1.78 eV, counted as 11.6 sites/nm² (in place of one Ta, 0.6 Å from site 2, 3 neighbours at 2.64–2.99 Å and the next at 3.16)\n  Σ5(210) tilt, clean 1.50 J/m² at 0 K:\n    -1.93 eV, counted as 8.2 sites/nm² (in place of one Ta, 0.4 Å from site 3, with like sites only 2.63 Å apart, 12 neighbours at 2.66–3.68 Å and the next at 3.98)\n    -1.44 eV, counted as 4.1 sites/nm² (in place of one Ta, 0.5 Å from site 5, 12 neighbours at 2.98–3.45 Å and the next at 3.89)\n    -1.39 eV, counted as 4.1 sites/nm² (in place of one Ta, 0.3 Å from site 1, 16 neighbours at 3.05–3.96 Å and the next at 4.53)\nTo the three boundaries together, at 800 K and a quarter of a monolayer, the free energy of segregation is -1.89 eV. It would be -1.95 without the vibrations and thermal expansion, which are the learned potential's, on the structures that it relaxed.\nThe isotherm gives every solute a lone atom's energy, even on neighbouring sites. If only every second one could fill where like sites are marked as close, and no site but those listed, the free energy would be -1.82 eV.", "cells": [{"cell": "clean grain", "k_mesh": [4, 4, 4], "energy_eV": -1272872.4726593425, "stress_GPa": [[-0.051, 0.0, -0.0], [0.0, -0.051, 0.0], [-0.0, 0.0, -0.051]], "total_site_moment_bohr_magnetons": 0.0, "start_made_by": "the ideal lattice", "start_angstrom": {"symbols": ["Ta", "Ta", "Ta", "Ta", "Ta", "Ta", "Ta", "Ta", "Ta", "Ta", "Ta", "Ta", "Ta", "Ta", "Ta", "Ta", "Ta", "Ta", "Ta", "Ta", "Ta", "Ta", "Ta", "Ta", "Ta", "Ta", "Ta", "Ta", "Ta", "Ta", "Ta", "Ta", "Ta", "Ta", "Ta", "Ta", "Ta", "Ta", "Ta", "Ta", "Ta", "Ta", "Ta", "Ta", "Ta", "Ta", "Ta", "Ta", "Ta", "Ta", "Ta", "Ta", "Ta", "Ta", "Ta", "Ta", "Ta", "Ta", "Ta", "Ta", "Ta", "Ta", "Ta", "Ta", "Ta", "Ta", "Ta", "Ta", "Ta", "Ta", "Ta", "Ta", "Ta", "Ta", "Ta", "Ta", "Ta", "Ta", "Ta", "Ta", "Ta", "Ta", "Ta", "Ta", "Ta", "Ta", "Ta", "Ta", "Ta", "Ta", "Ta", "Ta", "Ta", "Ta", "Ta", "Ta", "Ta", "Ta", "Ta", "Ta", "Ta", "Ta", "Ta", "Ta", "Ta", "Ta", "Ta", "Ta", "Ta", "Ta", "Ta", "Ta", "Ta", "Ta", "Ta", "Ta", "Ta", "Ta", "Ta", "Ta", "Ta", "Ta", "Ta", "Ta", "Ta", "Ta", "Ta", "Ta"], "cell": [[13.2208, 0.0, 0.0], [0.0, 13.2208, 0.0], [0.0, 0.0, 13.2208]], "positions": [[0.0, 0.0, 0.0], [1.6526, 1.6526, 1.6526], [0.0, 0.0, 3.3052], [1.6526, 1.6526, 4.9578], [0.0, 0.0, 6.6104], [1.6526, 1.6526, 8.263], [0.0, 0.0, 9.9156], [1.6526, 1.6526, 11.5682], [0.0, 3.3052, 0.0], [1.6526, 4.9578, 1.6526], [0.0, 3.3052, 3.3052], [1.6526, 4.9578, 4.9578], [0.0, 3.3052, 6.6104], [1.6526, 4.9578, 8.263], [0.0, 3.3052, 9.9156], [1.6526, 4.9578, 11.5682], [0.0, 6.6104, 0.0], [1.6526, 8.263, 1.6526], [0.0, 6.6104, 3.3052], [1.6526, 8.263, 4.9578], [0.0, 6.6104, 6.6104], [1.6526, 8.263, 8.263], [0.0, 6.6104, 9.9156], [1.6526, 8.263, 11.5682], [0.0, 9.9156, 0.0], [1.6526, 11.5682, 1.6526], [0.0, 9.9156, 3.3052], [1.6526, 11.5682, 4.9578], [0.0, 9.9156, 6.6104], [1.6526, 11.5682, 8.263], [0.0, 9.9156, 9.9156], [1.6526, 11.5682, 11.5682], [3.3052, 0.0, 0.0], [4.9578, 1.6526, 1.6526], [3.3052, 0.0, 3.3052], [4.9578, 1.6526, 4.9578], [3.3052, 0.0, 6.6104], [4.9578, 1.6526, 8.263], [3.3052, 0.0, 9.9156], [4.9578, 1.6526, 11.5682], [3.3052, 3.3052, 0.0], [4.9578, 4.9578, 1.6526], [3.3052, 3.3052, 3.3052], [4.9578, 4.9578, 4.9578], [3.3052, 3.3052, 6.6104], [4.9578, 4.9578, 8.263], [3.3052, 3.3052, 9.9156], [4.9578, 4.9578, 11.5682], [3.3052, 6.6104, 0.0], [4.9578, 8.263, 1.6526], [3.3052, 6.6104, 3.3052], [4.9578, 8.263, 4.9578], [3.3052, 6.6104, 6.6104], [4.9578, 8.263, 8.263], [3.3052, 6.6104, 9.9156], [4.9578, 8.263, 11.5682], [3.3052, 9.9156, 0.0], [4.9578, 11.5682, 1.6526], [3.3052, 9.9156, 3.3052], [4.9578, 11.5682, 4.9578], [3.3052, 9.9156, 6.6104], [4.9578, 11.5682, 8.263], [3.3052, 9.9156, 9.9156], [4.9578, 11.5682, 11.5682], [6.6104, 0.0, 0.0], [8.263, 1.6526, 1.6526], [6.6104, 0.0, 3.3052], [8.263, 1.6526, 4.9578], [6.6104, 0.0, 6.6104], [8.263, 1.6526, 8.263], [6.6104, 0.0, 9.9156], [8.263, 1.6526, 11.5682], [6.6104, 3.3052, 0.0], [8.263, 4.9578, 1.6526], [6.6104, 3.3052, 3.3052], [8.263, 4.9578, 4.9578], [6.6104, 3.3052, 6.6104], [8.263, 4.9578, 8.263], [6.6104, 3.3052, 9.9156], [8.263, 4.9578, 11.5682], [6.6104, 6.6104, 0.0], [8.263, 8.263, 1.6526], [6.6104, 6.6104, 3.3052], [8.263, 8.263, 4.9578], [6.6104, 6.6104, 6.6104], [8.263, 8.263, 8.263], [6.6104, 6.6104, 9.9156], [8.263, 8.263, 11.5682], [6.6104, 9.9156, 0.0], [8.263, 11.5682, 1.6526], [6.6104, 9.9156, 3.3052], [8.263, 11.5682, 4.9578], [6.6104, 9.9156, 6.6104], [8.263, 11.5682, 8.263], [6.6104, 9.9156, 9.9156], [8.263, 11.5682, 11.5682], [9.9156, 0.0, 0.0], [11.5682, 1.6526, 1.6526], [9.9156, 0.0, 3.3052], [11.5682, 1.6526, 4.9578], [9.9156, 0.0, 6.6104], [11.5682, 1.6526, 8.263], [9.9156, 0.0, 9.9156], [11.5682, 1.6526, 11.5682], [9.9156, 3.3052, 0.0], [11.5682, 4.9578, 1.6526], [9.9156, 3.3052, 3.3052], [11.5682, 4.9578, 4.9578], [9.9156, 3.3052, 6.6104], [11.5682, 4.9578, 8.263], [9.9156, 3.3052, 9.9156], [11.5682, 4.9578, 11.5682], [9.9156, 6.6104, 0.0], [11.5682, 8.263, 1.6526], [9.9156, 6.6104, 3.3052], [11.5682, 8.263, 4.9578], [9.9156, 6.6104, 6.6104], [11.5682, 8.263, 8.263], [9.9156, 6.6104, 9.9156], [11.5682, 8.263, 11.5682], [9.9156, 9.9156, 0.0], [11.5682, 11.5682, 1.6526], [9.9156, 9.9156, 3.3052], [11.5682, 11.5682, 4.9578], [9.9156, 9.9156, 6.6104], [11.5682, 11.5682, 8.263], [9.9156, 9.9156, 9.9156], [11.5682, 11.5682, 11.5682]]}, "relaxed_by_dft_angstrom": {"symbols": ["Ta", "Ta", "Ta", "Ta", "Ta", "Ta", "Ta", "Ta", "Ta", "Ta", "Ta", "Ta", "Ta", "Ta", "Ta", "Ta", "Ta", "Ta", "Ta", "Ta", "Ta", "Ta", "Ta", "Ta", "Ta", "Ta", "Ta", "Ta", "Ta", "Ta", "Ta", "Ta", "Ta", "Ta", "Ta", "Ta", "Ta", "Ta", "Ta", "Ta", "Ta", "Ta", "Ta", "Ta", "Ta", "Ta", "Ta", "Ta", "Ta", "Ta", "Ta", "Ta", "Ta", "Ta", "Ta", "Ta", "Ta", "Ta", "Ta", "Ta", "Ta", "Ta", "Ta", "Ta", "Ta", "Ta", "Ta", "Ta", "Ta", "Ta", "Ta", "Ta", "Ta", "Ta", "Ta", "Ta", "Ta", "Ta", "Ta", "Ta", "Ta", "Ta", "Ta", "Ta", "Ta", "Ta", "Ta", "Ta", "Ta", "Ta", "Ta", "Ta", "Ta", "Ta", "Ta", "Ta", "Ta", "Ta", "Ta", "Ta", "Ta", "Ta", "Ta", "Ta", "Ta", "Ta", "Ta", "Ta", "Ta", "Ta", "Ta", "Ta", "Ta", "Ta", "Ta", "Ta", "Ta", "Ta", "Ta", "Ta", "Ta", "Ta", "Ta", "Ta", "Ta", "Ta", "Ta", "Ta"], "cell": [[13.2208, 0.0, 0.0], [0.0, 13.2208, 0.0], [0.0, 0.0, 13.2208]], "positions": [[-0.0, -0.0, -0.0], [1.6526, 1.6526, 1.6526], [-0.0, -0.0, 3.3052], [1.6526, 1.6526, 4.9578], [-0.0, -0.0, 6.6104], [1.6526, 1.6526, 8.263], [-0.0, -0.0, 9.9156], [1.6526, 1.6526, 11.5682], [-0.0, 3.3052, -0.0], [1.6526, 4.9578, 1.6526], [-0.0, 3.3052, 3.3052], [1.6526, 4.9578, 4.9578], [-0.0, 3.3052, 6.6104], [1.6526, 4.9578, 8.263], [-0.0, 3.3052, 9.9156], [1.6526, 4.9578, 11.5682], [-0.0, 6.6104, -0.0], [1.6526, 8.263, 1.6526], [-0.0, 6.6104, 3.3052], [1.6526, 8.263, 4.9578], [-0.0, 6.6104, 6.6104], [1.6526, 8.263, 8.263], [-0.0, 6.6104, 9.9156], [1.6526, 8.263, 11.5682], [-0.0, 9.9156, -0.0], [1.6526, 11.5682, 1.6526], [-0.0, 9.9156, 3.3052], [1.6526, 11.5682, 4.9578], [-0.0, 9.9156, 6.6104], [1.6526, 11.5682, 8.263], [-0.0, 9.9156, 9.9156], [1.6526, 11.5682, 11.5682], [3.3052, -0.0, -0.0], [4.9578, 1.6526, 1.6526], [3.3052, -0.0, 3.3052], [4.9578, 1.6526, 4.9578], [3.3052, -0.0, 6.6104], [4.9578, 1.6526, 8.263], [3.3052, -0.0, 9.9156], [4.9578, 1.6526, 11.5682], [3.3052, 3.3052, -0.0], [4.9578, 4.9578, 1.6526], [3.3052, 3.3052, 3.3052], [4.9578, 4.9578, 4.9578], [3.3052, 3.3052, 6.6104], [4.9578, 4.9578, 8.263], [3.3052, 3.3052, 9.9156], [4.9578, 4.9578, 11.5682], [3.3052, 6.6104, -0.0], [4.9578, 8.263, 1.6526], [3.3052, 6.6104, 3.3052], [4.9578, 8.263, 4.9578], [3.3052, 6.6104, 6.6104], [4.9578, 8.263, 8.263], [3.3052, 6.6104, 9.9156], [4.9578, 8.263, 11.5682], [3.3052, 9.9156, -0.0], [4.9578, 11.5682, 1.6526], [3.3052, 9.9156, 3.3052], [4.9578, 11.5682, 4.9578], [3.3052, 9.9156, 6.6104], [4.9578, 11.5682, 8.263], [3.3052, 9.9156, 9.9156], [4.9578, 11.5682, 11.5682], [6.6104, -0.0, -0.0], [8.263, 1.6526, 1.6526], [6.6104, -0.0, 3.3052], [8.263, 1.6526, 4.9578], [6.6104, -0.0, 6.6104], [8.263, 1.6526, 8.263], [6.6104, -0.0, 9.9156], [8.263, 1.6526, 11.5682], [6.6104, 3.3052, -0.0], [8.263, 4.9578, 1.6526], [6.6104, 3.3052, 3.3052], [8.263, 4.9578, 4.9578], [6.6104, 3.3052, 6.6104], [8.263, 4.9578, 8.263], [6.6104, 3.3052, 9.9156], [8.263, 4.9578, 11.5682], [6.6104, 6.6104, -0.0], [8.263, 8.263, 1.6526], [6.6104, 6.6104, 3.3052], [8.263, 8.263, 4.9578], [6.6104, 6.6104, 6.6104], [8.263, 8.263, 8.263], [6.6104, 6.6104, 9.9156], [8.263, 8.263, 11.5682], [6.6104, 9.9156, -0.0], [8.263, 11.5682, 1.6526], [6.6104, 9.9156, 3.3052], [8.263, 11.5682, 4.9578], [6.6104, 9.9156, 6.6104], [8.263, 11.5682, 8.263], [6.6104, 9.9156, 9.9156], [8.263, 11.5682, 11.5682], [9.9156, -0.0, -0.0], [11.5682, 1.6526, 1.6526], [9.9156, -0.0, 3.3052], [11.5682, 1.6526, 4.9578], [9.9156, -0.0, 6.6104], [11.5682, 1.6526, 8.263], [9.9156, -0.0, 9.9156], [11.5682, 1.6526, 11.5682], [9.9156, 3.3052, -0.0], [11.5682, 4.9578, 1.6526], [9.9156, 3.3052, 3.3052], [11.5682, 4.9578, 4.9578], [9.9156, 3.3052, 6.6104], [11.5682, 4.9578, 8.263], [9.9156, 3.3052, 9.9156], [11.5682, 4.9578, 11.5682], [9.9156, 6.6104, -0.0], [11.5682, 8.263, 1.6526], [9.9156, 6.6104, 3.3052], [11.5682, 8.263, 4.9578], [9.9156, 6.6104, 6.6104], [11.5682, 8.263, 8.263], [9.9156, 6.6104, 9.9156], [11.5682, 8.263, 11.5682], [9.9156, 9.9156, -0.0], [11.5682, 11.5682, 1.6526], [9.9156, 9.9156, 3.3052], [11.5682, 11.5682, 4.9578], [9.9156, 9.9156, 6.6104], [11.5682, 11.5682, 8.263], [9.9156, 9.9156, 9.9156], [11.5682, 11.5682, 11.5682]]}}, {"cell": "grain with one K", "site": "in place of one Ta, 14 neighbours at 2.99–3.37 Å and the next at 4.67", "energy_from_the_grain_eV": 0.0, "k_mesh": [4, 4, 4], "energy_eV": -1264464.3145015137, "stress_GPa": [[-0.8749, -0.0, -0.0], [-0.0, -0.8749, -0.0], [-0.0, -0.0, -0.8749]], "total_site_moment_bohr_magnetons": 0.0, "start_made_by": "relaxation in the learned potential PET-OMat", "start_angstrom": {"symbols": ["K", "Ta", "Ta", "Ta", "Ta", "Ta", "Ta", "Ta", "Ta", "Ta", "Ta", "Ta", "Ta", "Ta", "Ta", "Ta", "Ta", "Ta", "Ta", "Ta", "Ta", "Ta", "Ta", "Ta", "Ta", "Ta", "Ta", "Ta", "Ta", "Ta", "Ta", "Ta", "Ta", "Ta", "Ta", "Ta", "Ta", "Ta", "Ta", "Ta", "Ta", "Ta", "Ta", "Ta", "Ta", "Ta", "Ta", "Ta", "Ta", "Ta", "Ta", "Ta", "Ta", "Ta", "Ta", "Ta", "Ta", "Ta", "Ta", "Ta", "Ta", "Ta", "Ta", "Ta", "Ta", "Ta", "Ta", "Ta", "Ta", "Ta", "Ta", "Ta", "Ta", "Ta", "Ta", "Ta", "Ta", "Ta", "Ta", "Ta", "Ta", "Ta", "Ta", "Ta", "Ta", "Ta", "Ta", "Ta", "Ta", "Ta", "Ta", "Ta", "Ta", "Ta", "Ta", "Ta", "Ta", "Ta", "Ta", "Ta", "Ta", "Ta", "Ta", "Ta", "Ta", "Ta", "Ta", "Ta", "Ta", "Ta", "Ta", "Ta", "Ta", "Ta", "Ta", "Ta", "Ta", "Ta", "Ta", "Ta", "Ta", "Ta", "Ta", "Ta", "Ta", "Ta", "Ta", "Ta"], "cell": [[13.2208, 0.0, 0.0], [0.0, 13.2208, 0.0], [0.0, 0.0, 13.2208]], "positions": [[0.000457, 0.001355, 0.004553], [1.718, 1.718898, 1.722095], [0.000457, 0.001355, 3.384402], [1.658427, 1.659325, 4.964096], [0.000457, 0.001355, 6.614953], [1.658427, 1.659325, 8.265809], [0.000457, 0.001355, 9.845504], [1.718, 1.718898, 11.50781], [0.000457, 3.381204, 0.004553], [1.658427, 4.960899, 1.662523], [0.000457, 3.306892, 3.310089], [1.647492, 4.96455, 4.967748], [0.000457, 3.308627, 6.614953], [1.647492, 4.96455, 8.262158], [0.000457, 3.306892, 9.919817], [1.658427, 4.960899, 11.567383], [0.000457, 6.611755, 0.004553], [1.658427, 8.262612, 1.662523], [0.000457, 6.611755, 3.311825], [1.647492, 8.25896, 4.967748], [0.000457, 6.611755, 6.614953], [1.647492, 8.25896, 8.262158], [0.000457, 6.611755, 9.918081], [1.658427, 8.262612, 11.567383], [0.000457, 9.842306, 0.004553], [1.718, 11.504613, 1.722095], [0.000457, 9.916619, 3.310089], [1.658427, 11.564185, 4.964096], [0.000457, 9.914883, 6.614953], [1.658427, 11.564185, 8.265809], [0.000457, 9.916619, 9.919817], [1.718, 11.504613, 11.50781], [3.380306, 0.001355, 0.004553], [4.960001, 1.659325, 1.662523], [3.305993, 0.001355, 3.310089], [4.963652, 1.64839, 4.967748], [3.307729, 0.001355, 6.614953], [4.963652, 1.64839, 8.262158], [3.305993, 0.001355, 9.919817], [4.960001, 1.659325, 11.567383], [3.305993, 3.306892, 0.004553], [4.963652, 4.96455, 1.651587], [3.322107, 3.323005, 3.326202], [4.95826, 4.959158, 4.962356], [3.304322, 3.305221, 6.614953], [4.95826, 4.959158, 8.26755], [3.322107, 3.323005, 9.903703], [4.963652, 4.96455, 11.578318], [3.307729, 6.611755, 0.004553], [4.963652, 8.25896, 1.651587], [3.304322, 6.611755, 3.308418], [4.95826, 8.264352, 4.962356], [3.30742, 6.611755, 6.614953], [4.95826, 8.264352, 8.26755], [3.304322, 6.611755, 9.921487], [4.963652, 8.25896, 11.578318], [3.305993, 9.916619, 0.004553], [4.960001, 11.564185, 1.662523], [3.322107, 9.900506, 3.326202], [4.963652, 11.575121, 4.967748], [3.304322, 9.91829, 6.614953], [4.963652, 11.575121, 8.262158], [3.322107, 9.900506, 9.903703], [4.960001, 11.564185, 11.567383], [6.610857, 0.001355, 0.004553], [8.261714, 1.659325, 1.662523], [6.610857, 0.001355, 3.311825], [8.258062, 1.64839, 4.967748], [6.610857, 0.001355, 6.614953], [8.258062, 1.64839, 8.262158], [6.610857, 0.001355, 9.918081], [8.261714, 1.659325, 11.567383], [6.610857, 3.308627, 0.004553], [8.258062, 4.96455, 1.651587], [6.610857, 3.305221, 3.308418], [8.263454, 4.959158, 4.962356], [6.610857, 3.308319, 6.614953], [8.263454, 4.959158, 8.26755], [6.610857, 3.305221, 9.921487], [8.258062, 4.96455, 11.578318], [6.610857, 6.611755, 0.004553], [8.258062, 8.25896, 1.651587], [6.610857, 6.611755, 3.311516], [8.263454, 8.264352, 4.962356], [6.610857, 6.611755, 6.614953], [8.263454, 8.264352, 8.26755], [6.610857, 6.611755, 9.91839], [8.258062, 8.25896, 11.578318], [6.610857, 9.914883, 0.004553], [8.261714, 11.564185, 1.662523], [6.610857, 9.91829, 3.308418], [8.258062, 11.575121, 4.967748], [6.610857, 9.915192, 6.614953], [8.258062, 11.575121, 8.262158], [6.610857, 9.91829, 9.921487], [8.261714, 11.564185, 11.567383], [9.841408, 0.001355, 0.004553], [11.503715, 1.718898, 1.722095], [9.915721, 0.001355, 3.310089], [11.563287, 1.659325, 4.964096], [9.913985, 0.001355, 6.614953], [11.563287, 1.659325, 8.265809], [9.915721, 0.001355, 9.919817], [11.503715, 1.718898, 11.50781], [9.915721, 3.306892, 0.004553], [11.563287, 4.960899, 1.662523], [9.899608, 3.323005, 3.326202], [11.574223, 4.96455, 4.967748], [9.917392, 3.305221, 6.614953], [11.574223, 4.96455, 8.262158], [9.899608, 3.323005, 9.903703], [11.563287, 4.960899, 11.567383], [9.913985, 6.611755, 0.004553], [11.563287, 8.262612, 1.662523], [9.917392, 6.611755, 3.308418], [11.574223, 8.25896, 4.967748], [9.914294, 6.611755, 6.614953], [11.574223, 8.25896, 8.262158], [9.917392, 6.611755, 9.921487], [11.563287, 8.262612, 11.567383], [9.915721, 9.916619, 0.004553], [11.503715, 11.504613, 1.722095], [9.899608, 9.900506, 3.326202], [11.563287, 11.564185, 4.964096], [9.917392, 9.91829, 6.614953], [11.563287, 11.564185, 8.265809], [9.899608, 9.900506, 9.903703], [11.503715, 11.504613, 11.50781]]}, "relaxed_by_dft_angstrom": {"symbols": ["K", "Ta", "Ta", "Ta", "Ta", "Ta", "Ta", "Ta", "Ta", "Ta", "Ta", "Ta", "Ta", "Ta", "Ta", "Ta", "Ta", "Ta", "Ta", "Ta", "Ta", "Ta", "Ta", "Ta", "Ta", "Ta", "Ta", "Ta", "Ta", "Ta", "Ta", "Ta", "Ta", "Ta", "Ta", "Ta", "Ta", "Ta", "Ta", "Ta", "Ta", "Ta", "Ta", "Ta", "Ta", "Ta", "Ta", "Ta", "Ta", "Ta", "Ta", "Ta", "Ta", "Ta", "Ta", "Ta", "Ta", "Ta", "Ta", "Ta", "Ta", "Ta", "Ta", "Ta", "Ta", "Ta", "Ta", "Ta", "Ta", "Ta", "Ta", "Ta", "Ta", "Ta", "Ta", "Ta", "Ta", "Ta", "Ta", "Ta", "Ta", "Ta", "Ta", "Ta", "Ta", "Ta", "Ta", "Ta", "Ta", "Ta", "Ta", "Ta", "Ta", "Ta", "Ta", "Ta", "Ta", "Ta", "Ta", "Ta", "Ta", "Ta", "Ta", "Ta", "Ta", "Ta", "Ta", "Ta", "Ta", "Ta", "Ta", "Ta", "Ta", "Ta", "Ta", "Ta", "Ta", "Ta", "Ta", "Ta", "Ta", "Ta", "Ta", "Ta", "Ta", "Ta", "Ta", "Ta"], "cell": [[13.2208, 0.0, 0.0], [0.0, 13.2208, 0.0], [0.0, 0.0, 13.2208]], "positions": [[0.000457, 0.001355, 0.004553], [1.728279, 1.729177, 1.732374], [0.000457, 0.001355, 3.377443], [1.658741, 1.659639, 4.969503], [0.000457, 0.001355, 6.614953], [1.658741, 1.659639, 8.260402], [0.000457, 0.001355, 9.852463], [1.728279, 1.729177, 11.497531], [0.000457, 3.374245, 0.004553], [1.658741, 4.966306, 1.662836], [0.000457, 3.306515, 3.309713], [1.647399, 4.963769, 4.966967], [0.000457, 3.310404, 6.614953], [1.647399, 4.963769, 8.262939], [0.000457, 3.306515, 9.920193], [1.658741, 4.966306, 11.567069], [0.000457, 6.611755, 0.004553], [1.658741, 8.257205, 1.662836], [0.000457, 6.611755, 3.313602], [1.647399, 8.259741, 4.966967], [0.000457, 6.611755, 6.614953], [1.647399, 8.259741, 8.262939], [0.000457, 6.611755, 9.916304], [1.658741, 8.257205, 11.567069], [0.000457, 9.849265, 0.004553], [1.728279, 11.494334, 1.732374], [0.000457, 9.916995, 3.309713], [1.658741, 11.563872, 4.969503], [0.000457, 9.913106, 6.614953], [1.658741, 11.563872, 8.260402], [0.000457, 9.916995, 9.920193], [1.728279, 11.494334, 11.497531], [3.373347, 0.001355, 0.004553], [4.965408, 1.659639, 1.662836], [3.305617, 0.001355, 3.309713], [4.962871, 1.648297, 4.966967], [3.309506, 0.001355, 6.614953], [4.962871, 1.648297, 8.262939], [3.305617, 0.001355, 9.920193], [4.965408, 1.659639, 11.567069], [3.305617, 3.306515, 0.004553], [4.962871, 4.963769, 1.651495], [3.32826, 3.329158, 3.332355], [4.959189, 4.960088, 4.963285], [3.299548, 3.300446, 6.614953], [4.959189, 4.960088, 8.26662], [3.32826, 3.329158, 9.89755], [4.962871, 4.963769, 11.578411], [3.309506, 6.611755, 0.004553], [4.962871, 8.259741, 1.651495], [3.299548, 6.611755, 3.303644], [4.959189, 8.263423, 4.963285], [3.314357, 6.611755, 6.614953], [4.959189, 8.263423, 8.26662], [3.299548, 6.611755, 9.926262], [4.962871, 8.259741, 11.578411], [3.305617, 9.916995, 0.004553], [4.965408, 11.563872, 1.662836], [3.32826, 9.894353, 3.332355], [4.962871, 11.575213, 4.966967], [3.299548, 9.923064, 6.614953], [4.962871, 11.575213, 8.262939], [3.32826, 9.894353, 9.89755], [4.965408, 11.563872, 11.567069], [6.610857, 0.001355, 0.004553], [8.256307, 1.659639, 1.662836], [6.610857, 0.001355, 3.313602], [8.258843, 1.648297, 4.966967], [6.610857, 0.001355, 6.614953], [8.258843, 1.648297, 8.262939], [6.610857, 0.001355, 9.916304], [8.256307, 1.659639, 11.567069], [6.610857, 3.310404, 0.004553], [8.258843, 4.963769, 1.651495], [6.610857, 3.300446, 3.303644], [8.262525, 4.960088, 4.963285], [6.610857, 3.315255, 6.614953], [8.262525, 4.960088, 8.26662], [6.610857, 3.300446, 9.926262], [8.258843, 4.963769, 11.578411], [6.610857, 6.611755, 0.004553], [8.258843, 8.259741, 1.651495], [6.610857, 6.611755, 3.318453], [8.262525, 8.263423, 4.963285], [6.610857, 6.611755, 6.614953], [8.262525, 8.263423, 8.26662], [6.610857, 6.611755, 9.911453], [8.258843, 8.259741, 11.578411], [6.610857, 9.913106, 0.004553], [8.256307, 11.563872, 1.662836], [6.610857, 9.923064, 3.303644], [8.258843, 11.575213, 4.966967], [6.610857, 9.908256, 6.614953], [8.258843, 11.575213, 8.262939], [6.610857, 9.923064, 9.926262], [8.256307, 11.563872, 11.567069], [9.848367, 0.001355, 0.004553], [11.493436, 1.729177, 1.732374], [9.916097, 0.001355, 3.309713], [11.562974, 1.659639, 4.969503], [9.912208, 0.001355, 6.614953], [11.562974, 1.659639, 8.260402], [9.916097, 0.001355, 9.920193], [11.493436, 1.729177, 11.497531], [9.916097, 3.306515, 0.004553], [11.562974, 4.966306, 1.662836], [9.893455, 3.329158, 3.332355], [11.574315, 4.963769, 4.966967], [9.922166, 3.300446, 6.614953], [11.574315, 4.963769, 8.262939], [9.893455, 3.329158, 9.89755], [11.562974, 4.966306, 11.567069], [9.912208, 6.611755, 0.004553], [11.562974, 8.257205, 1.662836], [9.922166, 6.611755, 3.303644], [11.574315, 8.259741, 4.966967], [9.907357, 6.611755, 6.614953], [11.574315, 8.259741, 8.262939], [9.922166, 6.611755, 9.926262], [11.562974, 8.257205, 11.567069], [9.916097, 9.916995, 0.004553], [11.493436, 11.494334, 1.732374], [9.893455, 9.894353, 3.332355], [11.562974, 11.563872, 4.969503], [9.922166, 9.923064, 6.614953], [11.562974, 11.563872, 8.260402], [9.893455, 9.894353, 9.89755], [11.493436, 11.494334, 11.497531]]}}, {"cell": "clean Σ11(332) tilt boundary", "k_mesh": [4, 6, 1], "energy_eV": -795537.3763485311, "stress_GPa": [[-1.1712, 0.0, -0.0], [0.0, -0.2354, -0.0], [-0.0, -0.0, 0.5971]], "total_site_moment_bohr_magnetons": 0.0, "start_made_by": "relaxation in the learned potential PET-OMat", "start_angstrom": {"symbols": ["Ta", "Ta", "Ta", "Ta", "Ta", "Ta", "Ta", "Ta", "Ta", "Ta", "Ta", "Ta", "Ta", "Ta", "Ta", "Ta", "Ta", "Ta", "Ta", "Ta", "Ta", "Ta", "Ta", "Ta", "Ta", "Ta", "Ta", "Ta", "Ta", "Ta", "Ta", "Ta", "Ta", "Ta", "Ta", "Ta", "Ta", "Ta", "Ta", "Ta", "Ta", "Ta", "Ta", "Ta", "Ta", "Ta", "Ta", "Ta", "Ta", "Ta", "Ta", "Ta", "Ta", "Ta", "Ta", "Ta", "Ta", "Ta", "Ta", "Ta", "Ta", "Ta", "Ta", "Ta", "Ta", "Ta", "Ta", "Ta", "Ta", "Ta", "Ta", "Ta", "Ta", "Ta", "Ta", "Ta", "Ta", "Ta", "Ta", "Ta"], "cell": [[9.348517, -0.0, 0.0], [0.0, 5.481054, 0.0], [0.0, 0.0, 28.438871]], "positions": [[5.85317, 3.288017, 21.998238], [8.190299, 1.697845, 22.157247], [5.85317, 0.303761, 23.309575], [8.190299, 4.204985, 23.75922], [5.85317, 2.772866, 24.645534], [8.190299, 1.244891, 25.220324], [5.85317, 5.255271, 26.006333], [8.190299, 3.755041, 26.669525], [5.85317, 2.259734, 27.398179], [8.190299, 0.774273, 28.089296], [1.178911, 4.753083, 0.368578], [3.51604, 3.267622, 1.059695], [1.178911, 1.772315, 1.788349], [3.51604, 0.272085, 2.45154], [1.178911, 4.282465, 3.23755], [3.51604, 2.75449, 3.81234], [1.178911, 1.322371, 4.698653], [3.51604, 5.223596, 5.148298], [1.178911, 3.829511, 6.300626], [3.51604, 2.239339, 6.459635], [5.85317, 0.54749, 20.679071], [3.51604, 4.438372, 20.520062], [5.85317, 3.044288, 19.367734], [3.51604, 1.464458, 18.918089], [5.85317, 0.032339, 18.031776], [3.51604, 3.985418, 17.456985], [5.85317, 2.514744, 16.670976], [3.51604, 1.014514, 16.007784], [5.85317, 5.000261, 15.27913], [3.51604, 3.5148, 14.588013], [5.85317, 2.012556, 13.86986], [3.51604, 0.527095, 13.178743], [5.85317, 4.512842, 12.450089], [3.51604, 3.012612, 11.786898], [5.85317, 1.541938, 11.000888], [3.51604, 5.495017, 10.426098], [5.85317, 4.062898, 9.539785], [3.51604, 2.483068, 9.09014], [5.85317, 1.088984, 7.937812], [3.51604, 4.979866, 7.778803], [1.178911, 3.288017, 21.998238], [3.51604, 1.697845, 22.157247], [1.178911, 0.303761, 23.309575], [3.51604, 4.204985, 23.75922], [1.178911, 2.772866, 24.645534], [3.51604, 1.244891, 25.220324], [1.178911, 5.255271, 26.006333], [3.51604, 3.755041, 26.669525], [1.178911, 2.259734, 27.398179], [3.51604, 0.774273, 28.089296], [5.85317, 4.753083, 0.368578], [8.190299, 3.267622, 1.059695], [5.85317, 1.772315, 1.788349], [8.190299, 0.272085, 2.45154], [5.85317, 4.282465, 3.23755], [8.190299, 2.75449, 3.81234], [5.85317, 1.322371, 4.698653], [8.190299, 5.223596, 5.148298], [5.85317, 3.829511, 6.300626], [8.190299, 2.239339, 6.459635], [1.178911, 0.54749, 20.679071], [8.190299, 4.438372, 20.520062], [1.178911, 3.044288, 19.367734], [8.190299, 1.464458, 18.918089], [1.178911, 0.032339, 18.031776], [8.190299, 3.985418, 17.456985], [1.178911, 2.514744, 16.670976], [8.190299, 1.014514, 16.007784], [1.178911, 5.000261, 15.27913], [8.190299, 3.5148, 14.588013], [1.178911, 2.012556, 13.86986], [8.190299, 0.527095, 13.178743], [1.178911, 4.512842, 12.450089], [8.190299, 3.012612, 11.786898], [1.178911, 1.541938, 11.000888], [8.190299, 5.495017, 10.426098], [1.178911, 4.062898, 9.539785], [8.190299, 2.483068, 9.09014], [1.178911, 1.088984, 7.937812], [8.190299, 4.979866, 7.778803]]}, "relaxed_by_dft_angstrom": {"symbols": ["Ta", "Ta", "Ta", "Ta", "Ta", "Ta", "Ta", "Ta", "Ta", "Ta", "Ta", "Ta", "Ta", "Ta", "Ta", "Ta", "Ta", "Ta", "Ta", "Ta", "Ta", "Ta", "Ta", "Ta", "Ta", "Ta", "Ta", "Ta", "Ta", "Ta", "Ta", "Ta", "Ta", "Ta", "Ta", "Ta", "Ta", "Ta", "Ta", "Ta", "Ta", "Ta", "Ta", "Ta", "Ta", "Ta", "Ta", "Ta", "Ta", "Ta", "Ta", "Ta", "Ta", "Ta", "Ta", "Ta", "Ta", "Ta", "Ta", "Ta", "Ta", "Ta", "Ta", "Ta", "Ta", "Ta", "Ta", "Ta", "Ta", "Ta", "Ta", "Ta", "Ta", "Ta", "Ta", "Ta", "Ta", "Ta", "Ta", "Ta"], "cell": [[9.348517, 0.0, 0.0], [0.0, 5.481054, 0.0], [0.0, 0.0, 28.438871]], "positions": [[5.85317, 3.276907, 22.007312], [8.190299, 1.690925, 22.125969], [5.85317, 0.286751, 23.280063], [8.190299, 4.209502, 23.778379], [5.85317, 2.76092, 24.634595], [8.190299, 1.24872, 25.24678], [5.85317, 5.25203, 25.992654], [8.190299, 3.761861, 26.69059], [5.85317, 2.259478, 27.392755], [8.190299, 0.776285, 28.102519], [1.178911, 4.751072, 0.355355], [3.51604, 3.267878, 1.065118], [1.178911, 1.765496, 1.767283], [3.51604, 0.275326, 2.46522], [1.178911, 4.278636, 3.211094], [3.51604, 2.766436, 3.823278], [1.178911, 1.317854, 4.679494], [3.51604, 5.240605, 5.17781], [1.178911, 3.836431, 6.331905], [3.51604, 2.250449, 6.450561], [5.85317, 0.53638, 20.669997], [3.51604, 4.431452, 20.55134], [5.85317, 3.027278, 19.397246], [3.51604, 1.468975, 18.89893], [5.85317, 0.020393, 18.042714], [3.51604, 3.989247, 17.430529], [5.85317, 2.511503, 16.684655], [3.51604, 1.021334, 15.986719], [5.85317, 5.000005, 15.284554], [3.51604, 3.516812, 14.57479], [5.85317, 2.010545, 13.883083], [3.51604, 0.527351, 13.17332], [5.85317, 4.506023, 12.471155], [3.51604, 3.015853, 11.773218], [5.85317, 1.538109, 11.027344], [3.51604, 5.506963, 10.41516], [5.85317, 4.058381, 9.558944], [3.51604, 2.500078, 9.060628], [5.85317, 1.095904, 7.906533], [3.51604, 4.990976, 7.787877], [1.178911, 3.276907, 22.007312], [3.51604, 1.690925, 22.125969], [1.178911, 0.286751, 23.280063], [3.51604, 4.209502, 23.778379], [1.178911, 2.76092, 24.634595], [3.51604, 1.24872, 25.24678], [1.178911, 5.25203, 25.992654], [3.51604, 3.761861, 26.69059], [1.178911, 2.259478, 27.392755], [3.51604, 0.776285, 28.102519], [5.85317, 4.751072, 0.355355], [8.190299, 3.267878, 1.065118], [5.85317, 1.765496, 1.767283], [8.190299, 0.275326, 2.46522], [5.85317, 4.278636, 3.211094], [8.190299, 2.766436, 3.823278], [5.85317, 1.317854, 4.679494], [8.190299, 5.240605, 5.17781], [5.85317, 3.836431, 6.331905], [8.190299, 2.250449, 6.450561], [1.178911, 0.53638, 20.669997], [8.190299, 4.431452, 20.55134], [1.178911, 3.027278, 19.397246], [8.190299, 1.468975, 18.89893], [1.178911, 0.020393, 18.042714], [8.190299, 3.989247, 17.430529], [1.178911, 2.511503, 16.684655], [8.190299, 1.021334, 15.986719], [1.178911, 5.000005, 15.284554], [8.190299, 3.516812, 14.57479], [1.178911, 2.010545, 13.883083], [8.190299, 0.527351, 13.17332], [1.178911, 4.506023, 12.471155], [8.190299, 3.015853, 11.773218], [1.178911, 1.538109, 11.027344], [8.190299, 5.506963, 10.41516], [1.178911, 4.058381, 9.558944], [8.190299, 2.500078, 9.060628], [1.178911, 1.095904, 7.906533], [8.190299, 4.990976, 7.787877]]}}, {"cell": "Σ11(332) tilt boundary with one K", "site": "in place of one Ta, with the grains slid, 12 neighbours at 2.97–3.39 Å and the next at 3.84", "energy_from_the_grain_eV": -1.881, "k_mesh": [4, 6, 1], "energy_eV": -787131.0318455484, "stress_GPa": [[-2.1444, -0.0, -0.0], [-0.0, -1.4292, 0.3235], [-0.0, 0.3235, -1.6576]], "total_site_moment_bohr_magnetons": 0.0, "start_made_by": "relaxation in the learned potential PET-OMat", "start_angstrom": {"symbols": ["Ta", "Ta", "Ta", "Ta", "Ta", "Ta", "Ta", "Ta", "Ta", "Ta", "Ta", "Ta", "Ta", "Ta", "Ta", "Ta", "Ta", "Ta", "Ta", "Ta", "Ta", "Ta", "Ta", "Ta", "Ta", "Ta", "Ta", "Ta", "Ta", "Ta", "Ta", "Ta", "Ta", "Ta", "Ta", "Ta", "Ta", "Ta", "Ta", "Ta", "Ta", "Ta", "Ta", "Ta", "Ta", "Ta", "Ta", "Ta", "Ta", "Ta", "Ta", "Ta", "Ta", "Ta", "Ta", "Ta", "Ta", "Ta", "Ta", "Ta", "Ta", "Ta", "Ta", "Ta", "Ta", "Ta", "Ta", "Ta", "Ta", "Ta", "Ta", "Ta", "Ta", "Ta", "K", "Ta", "Ta", "Ta", "Ta", "Ta"], "cell": [[9.348517, 0.0, 0.0], [0.0, 5.481054, 0.0], [0.0, 0.0, 28.438871]], "positions": [[5.856868, 2.967241, 22.271204], [8.192894, 1.401538, 21.746805], [5.856868, 0.484828, 23.533926], [8.193962, 4.395433, 23.344307], [5.856868, 3.315115, 24.867974], [8.194076, 1.743071, 24.972717], [5.856868, 5.860166, 26.162195], [8.193904, 4.285449, 26.589325], [5.856868, 2.855312, 27.492994], [8.192763, 1.322094, 28.051455], [1.182609, 5.337905, 0.389645], [3.521229, 3.838431, 1.047315], [1.182609, 2.342993, 1.757916], [3.52276, 0.866817, 2.474227], [1.182609, 4.840326, 3.140121], [3.531898, 3.377572, 3.873701], [1.182609, 1.856313, 4.54782], [3.53332, 5.881461, 5.287459], [1.182609, 4.378788, 5.995296], [3.515335, 2.885121, 6.619334], [5.856868, -0.04931, 20.915071], [3.521081, 3.91423, 20.364264], [5.856868, 2.425271, 19.595201], [3.522595, 0.944931, 18.880037], [5.856868, -0.567685, 18.186143], [3.531811, 3.436938, 17.466791], [5.856868, 1.929958, 16.78066], [3.533933, 0.446907, 16.074439], [5.856868, 4.4309, 15.365717], [3.516165, 2.922494, 14.710983], [5.856868, 1.460565, 13.877271], [3.55477, -0.122975, 13.353835], [5.856868, 3.953149, 12.379402], [3.625427, 2.341574, 12.070196], [5.856868, 0.905906, 10.701565], [3.432775, 4.801039, 10.6651], [5.856868, 3.922994, 9.03197], [3.618503, 2.330344, 9.238436], [5.856868, 1.433645, 7.461481], [3.557273, 5.332846, 8.00006], [1.182609, 2.965324, 22.27082], [3.520842, 1.401538, 21.746805], [1.182609, 0.484158, 23.533691], [3.519774, 4.395433, 23.344307], [1.182609, 3.314667, 24.867859], [3.51966, 1.743071, 24.972717], [1.182609, 5.859129, 26.161916], [3.519832, 4.285449, 26.589325], [1.182609, 2.853168, 27.493177], [3.520973, 1.322094, 28.051455], [5.856868, 5.339923, 0.390184], [8.192507, 3.838431, 1.047315], [5.856868, 2.34615, 1.759903], [8.190976, 0.866817, 2.474227], [5.856868, 4.848689, 3.151443], [8.181838, 3.377572, 3.873701], [5.856868, 1.869106, 4.570451], [8.180416, 5.881461, 5.287459], [5.856868, 4.39168, 6.030743], [8.198401, 2.885121, 6.619334], [1.182609, -0.051255, 20.91536], [8.192655, 3.91423, 20.364264], [1.182609, 2.422497, 19.596682], [8.19114, 0.944931, 18.880037], [1.182609, -0.575903, 18.196452], [8.181924, 3.436938, 17.466791], [1.182609, 1.917668, 16.802849], [8.179802, 0.446907, 16.074439], [1.182609, 4.42146, 15.396777], [8.197571, 2.922494, 14.710983], [1.182609, 1.426002, 13.982217], [8.158966, -0.122975, 13.353835], [1.182609, 3.975485, 12.619414], [8.088308, 2.341574, 12.070196], [1.182609, 1.307295, 10.714099], [8.280961, 4.801039, 10.6651], [1.182609, 3.953694, 8.776124], [8.095232, 2.330344, 9.238436], [1.182609, 1.394459, 7.361351], [8.156462, 5.332846, 8.00006]]}, "relaxed_by_dft_angstrom": {"symbols": ["Ta", "Ta", "Ta", "Ta", "Ta", "Ta", "Ta", "Ta", "Ta", "Ta", "Ta", "Ta", "Ta", "Ta", "Ta", "Ta", "Ta", "Ta", "Ta", "Ta", "Ta", "Ta", "Ta", "Ta", "Ta", "Ta", "Ta", "Ta", "Ta", "Ta", "Ta", "Ta", "Ta", "Ta", "Ta", "Ta", "Ta", "Ta", "Ta", "Ta", "Ta", "Ta", "Ta", "Ta", "Ta", "Ta", "Ta", "Ta", "Ta", "Ta", "Ta", "Ta", "Ta", "Ta", "Ta", "Ta", "Ta", "Ta", "Ta", "Ta", "Ta", "Ta", "Ta", "Ta", "Ta", "Ta", "Ta", "Ta", "Ta", "Ta", "Ta", "Ta", "Ta", "Ta", "K", "Ta", "Ta", "Ta", "Ta", "Ta"], "cell": [[9.348517, 0.0, 0.0], [0.0, 5.481054, 0.0], [0.0, 0.0, 28.438871]], "positions": [[5.856868, 2.968843, 22.282264], [8.192903, 1.41601, 21.766926], [5.856868, 0.489535, 23.554564], [8.193199, 4.390232, 23.367025], [5.856868, 3.288947, 24.870127], [8.192598, 1.706024, 24.955573], [5.856868, 5.818372, 26.145923], [8.193316, 4.263, 26.584952], [5.856868, 2.82711, 27.47202], [8.193345, 1.315947, 28.062049], [1.182609, 5.325524, 0.378636], [3.518477, 3.842567, 1.057183], [1.182609, 2.343341, 1.76366], [3.521878, 0.866826, 2.466585], [1.182609, 4.842455, 3.145257], [3.530207, 3.363218, 3.863271], [1.182609, 1.851235, 4.54558], [3.533421, 5.86171, 5.252258], [1.182609, 4.367083, 5.946516], [3.533211, 2.878516, 6.627183], [5.856868, -0.04261, 20.936107], [3.518061, 3.930373, 20.319484], [5.856868, 2.443335, 19.580172], [3.521037, 0.948565, 18.888476], [5.856868, -0.553467, 18.193359], [3.529142, 3.437856, 17.491742], [5.856868, 1.932305, 16.791483], [3.53231, 0.447525, 16.098782], [5.856868, 4.43238, 15.386592], [3.531798, 2.936113, 14.723044], [5.856868, 1.461455, 13.892818], [3.555545, -0.09274, 13.356714], [5.856868, 3.973173, 12.365558], [3.60826, 2.365919, 12.092422], [5.856868, 0.964967, 10.678825], [3.475725, 4.762749, 10.671101], [5.856868, 3.9108, 9.039679], [3.586746, 2.319837, 9.249995], [5.856868, 1.411448, 7.473895], [3.557734, 5.335847, 7.99018], [1.182609, 2.967289, 22.281203], [3.520832, 1.41601, 21.766926], [1.182609, 0.489908, 23.553264], [3.520536, 4.390232, 23.367025], [1.182609, 3.279009, 24.86954], [3.521138, 1.706024, 24.955573], [1.182609, 5.816911, 26.142089], [3.520419, 4.263, 26.584952], [1.182609, 2.823394, 27.470845], [3.520391, 1.315947, 28.062049], [5.856868, 5.327584, 0.381411], [8.195259, 3.842567, 1.057183], [5.856868, 2.347021, 1.766548], [8.191858, 0.866826, 2.466585], [5.856868, 4.84885, 3.154866], [8.183528, 3.363218, 3.863271], [5.856868, 1.864078, 4.566554], [8.180315, 5.86171, 5.252258], [5.856868, 4.374448, 5.98038], [8.180525, 2.878516, 6.627183], [1.182609, -0.043848, 20.93637], [8.195675, 3.930373, 20.319484], [1.182609, 2.438783, 19.579576], [8.192699, 0.948565, 18.888476], [1.182609, -0.558441, 18.200016], [8.184594, 3.437856, 17.491742], [1.182609, 1.920412, 16.807864], [8.181425, 0.447525, 16.098782], [1.182609, 4.424122, 15.403915], [8.181938, 2.936113, 14.723044], [1.182609, 1.459645, 13.976776], [8.15819, -0.09274, 13.356714], [1.182609, 4.053994, 12.604851], [8.105476, 2.365919, 12.092422], [1.182609, 1.321777, 10.68819], [8.238011, 4.762749, 10.671101], [1.182609, 4.024716, 8.747505], [8.12699, 2.319837, 9.249995], [1.182609, 1.410337, 7.381969], [8.156001, 5.335847, 7.99018]]}}, {"cell": "clean Σ5(310) tilt boundary", "k_mesh": [3, 3, 2], "energy_eV": -1073966.1591123475, "stress_GPa": [[4.445, -0.6152, -0.0], [-0.6152, 2.4712, -0.0], [-0.0, -0.0, -0.3537]], "total_site_moment_bohr_magnetons": 0.0, "start_made_by": "relaxation in the learned potential PET-OMat", "start_angstrom": {"symbols": ["Ta", "Ta", "Ta", "Ta", "Ta", "Ta", "Ta", "Ta", "Ta", "Ta", "Ta", "Ta", "Ta", "Ta", "Ta", "Ta", "Ta", "Ta", "Ta", "Ta", "Ta", "Ta", "Ta", "Ta", "Ta", "Ta", "Ta", "Ta", "Ta", "Ta", "Ta", "Ta", "Ta", "Ta", "Ta", "Ta", "Ta", "Ta", "Ta", "Ta", "Ta", "Ta", "Ta", "Ta", "Ta", "Ta", "Ta", "Ta", "Ta", "Ta", "Ta", "Ta", "Ta", "Ta", "Ta", "Ta", "Ta", "Ta", "Ta", "Ta", "Ta", "Ta", "Ta", "Ta", "Ta", "Ta", "Ta", "Ta", "Ta", "Ta", "Ta", "Ta", "Ta", "Ta", "Ta", "Ta", "Ta", "Ta", "Ta", "Ta", "Ta", "Ta", "Ta", "Ta", "Ta", "Ta", "Ta", "Ta", "Ta", "Ta", "Ta", "Ta", "Ta", "Ta", "Ta", "Ta", "Ta", "Ta", "Ta", "Ta", "Ta", "Ta", "Ta", "Ta", "Ta", "Ta", "Ta", "Ta"], "cell": [[9.9156, 0.0, 0.0], [0.0, 10.45196, 0.0], [0.0, 0.0, 19.384134]], "positions": [[1.905677, 3.169323, 15.113275], [3.270764, 1.072866, 16.340495], [3.306898, 4.195458, 17.277204], [1.675744, 2.128927, 18.342843], [9.922451, 0.007897, 19.390489], [3.295758, 3.112848, 1.054], [1.664604, 1.046316, 2.11964], [1.700738, 4.168909, 3.056348], [3.065825, 2.072451, 4.283569], [1.079377, 0.556333, 13.975636], [4.097064, 3.685856, 12.748415], [2.480598, 1.582468, 11.811707], [2.502044, 4.741917, 10.746067], [0.833151, 2.620887, 9.698422], [2.469458, 0.499858, 8.650776], [2.490904, 3.659306, 7.585136], [0.874438, 1.555919, 6.648428], [3.892125, 4.685441, 5.421208], [3.558277, 8.395303, 15.113275], [4.923364, 6.298846, 16.340495], [4.959498, 9.421438, 17.277204], [3.328344, 7.354907, 18.342843], [1.659451, 5.233877, 19.390489], [4.948358, 8.338828, 1.054], [3.317204, 6.272296, 2.11964], [3.353338, 9.394889, 3.056348], [4.718425, 7.298431, 4.283569], [2.731977, 5.782313, 13.975636], [5.749664, 8.911836, 12.748415], [4.133198, 6.808448, 11.811707], [4.154644, 9.967897, 10.746067], [2.485751, 7.846867, 9.698422], [4.122058, 5.725838, 8.650776], [4.143504, 8.885286, 7.585136], [2.527038, 6.781899, 6.648428], [5.544725, 9.911421, 5.421208], [5.210877, 3.169323, 15.113275], [6.575964, 1.072866, 16.340495], [6.612098, 4.195458, 17.277204], [4.980944, 2.128927, 18.342843], [3.312051, 0.007897, 19.390489], [6.600958, 3.112848, 1.054], [4.969804, 1.046316, 2.11964], [5.005938, 4.168909, 3.056348], [6.371025, 2.072451, 4.283569], [4.384577, 0.556333, 13.975636], [7.402264, 3.685856, 12.748415], [5.785798, 1.582468, 11.811707], [5.807244, 4.741917, 10.746067], [4.138351, 2.620887, 9.698422], [5.774658, 0.499858, 8.650776], [5.796104, 3.659306, 7.585136], [4.179638, 1.555919, 6.648428], [7.197325, 4.685441, 5.421208], [6.863477, 8.395303, 15.113275], [8.228564, 6.298846, 16.340495], [8.264698, 9.421438, 17.277204], [6.633544, 7.354907, 18.342843], [4.964651, 5.233877, 19.390489], [8.253558, 8.338828, 1.054], [6.622404, 6.272296, 2.11964], [6.658538, 9.394889, 3.056348], [8.023625, 7.298431, 4.283569], [6.037177, 5.782313, 13.975636], [9.054864, 8.911836, 12.748415], [7.438398, 6.808448, 11.811707], [7.459844, 9.967897, 10.746067], [5.790951, 7.846867, 9.698422], [7.427258, 5.725838, 8.650776], [7.448704, 8.885286, 7.585136], [5.832238, 6.781899, 6.648428], [8.849925, 9.911421, 5.421208], [8.516077, 3.169323, 15.113275], [9.881164, 1.072866, 16.340495], [9.917298, 4.195458, 17.277204], [8.286144, 2.128927, 18.342843], [6.617251, 0.007897, 19.390489], [9.906158, 3.112848, 1.054], [8.275004, 1.046316, 2.11964], [8.311138, 4.168909, 3.056348], [9.676225, 2.072451, 4.283569], [7.689777, 0.556333, 13.975636], [0.791864, 3.685856, 12.748415], [9.090998, 1.582468, 11.811707], [9.112444, 4.741917, 10.746067], [7.443551, 2.620887, 9.698422], [9.079858, 0.499858, 8.650776], [9.101304, 3.659306, 7.585136], [7.484838, 1.555919, 6.648428], [0.586925, 4.685441, 5.421208], [0.253077, 8.395303, 15.113275], [1.618164, 6.298846, 16.340495], [1.654298, 9.421438, 17.277204], [0.023144, 7.354907, 18.342843], [8.269851, 5.233877, 19.390489], [1.643158, 8.338828, 1.054], [9.927604, 6.272296, 2.11964], [0.048138, 9.394889, 3.056348], [1.413225, 7.298431, 4.283569], [9.342377, 5.782313, 13.975636], [2.444464, 8.911836, 12.748415], [0.827998, 6.808448, 11.811707], [0.849444, 9.967897, 10.746067], [9.096151, 7.846867, 9.698422], [0.816858, 5.725838, 8.650776], [0.838304, 8.885286, 7.585136], [9.137438, 6.781899, 6.648428], [2.239525, 9.911421, 5.421208]]}, "relaxed_by_dft_angstrom": {"symbols": ["Ta", "Ta", "Ta", "Ta", "Ta", "Ta", "Ta", "Ta", "Ta", "Ta", "Ta", "Ta", "Ta", "Ta", "Ta", "Ta", "Ta", "Ta", "Ta", "Ta", "Ta", "Ta", "Ta", "Ta", "Ta", "Ta", "Ta", "Ta", "Ta", "Ta", "Ta", "Ta", "Ta", "Ta", "Ta", "Ta", "Ta", "Ta", "Ta", "Ta", "Ta", "Ta", "Ta", "Ta", "Ta", "Ta", "Ta", "Ta", "Ta", "Ta", "Ta", "Ta", "Ta", "Ta", "Ta", "Ta", "Ta", "Ta", "Ta", "Ta", "Ta", "Ta", "Ta", "Ta", "Ta", "Ta", "Ta", "Ta", "Ta", "Ta", "Ta", "Ta", "Ta", "Ta", "Ta", "Ta", "Ta", "Ta", "Ta", "Ta", "Ta", "Ta", "Ta", "Ta", "Ta", "Ta", "Ta", "Ta", "Ta", "Ta", "Ta", "Ta", "Ta", "Ta", "Ta", "Ta", "Ta", "Ta", "Ta", "Ta", "Ta", "Ta", "Ta", "Ta", "Ta", "Ta", "Ta", "Ta"], "cell": [[9.9156, 0.0, 0.0], [0.0, 10.45196, 0.0], [0.0, 0.0, 19.384134]], "positions": [[1.894236, 3.07881, 15.076923], [3.283706, 1.064273, 16.367725], [3.313852, 4.16955, 17.258926], [1.668382, 2.124021, 18.364263], [9.922451, 0.007897, 19.390489], [3.30312, 3.117753, 1.03258], [1.65765, 1.072225, 2.137918], [1.687796, 4.177501, 3.029118], [3.077266, 2.162964, 4.31992], [1.067936, 0.46582, 14.011987], [4.110006, 3.677263, 12.721185], [2.487552, 1.55656, 11.829985], [2.494682, 4.737011, 10.724647], [0.833151, 2.620887, 9.698422], [2.47682, 0.504763, 8.672196], [2.48395, 3.685215, 7.566859], [0.861496, 1.564511, 6.675658], [3.903566, 4.775954, 5.384856], [3.546836, 8.30479, 15.076923], [4.936306, 6.290253, 16.367725], [4.966452, 9.39553, 17.258926], [3.320982, 7.350001, 18.364263], [1.659451, 5.233877, 19.390489], [4.95572, 8.343733, 1.03258], [3.31025, 6.298205, 2.137918], [3.340396, 9.403481, 3.029118], [4.729866, 7.388944, 4.31992], [2.720536, 5.6918, 14.011987], [5.762606, 8.903243, 12.721185], [4.140152, 6.78254, 11.829985], [4.147282, 9.962991, 10.724647], [2.485751, 7.846867, 9.698422], [4.12942, 5.730743, 8.672196], [4.13655, 8.911195, 7.566859], [2.514096, 6.790491, 6.675658], [5.556166, 10.001934, 5.384856], [5.199436, 3.07881, 15.076923], [6.588906, 1.064273, 16.367725], [6.619052, 4.16955, 17.258926], [4.973582, 2.124021, 18.364263], [3.312051, 0.007897, 19.390489], [6.60832, 3.117753, 1.03258], [4.96285, 1.072225, 2.137918], [4.992996, 4.177501, 3.029118], [6.382466, 2.162964, 4.31992], [4.373136, 0.46582, 14.011987], [7.415206, 3.677263, 12.721185], [5.792752, 1.55656, 11.829985], [5.799882, 4.737011, 10.724647], [4.138351, 2.620887, 9.698422], [5.78202, 0.504763, 8.672196], [5.78915, 3.685215, 7.566859], [4.166696, 1.564511, 6.675658], [7.208766, 4.775954, 5.384856], [6.852036, 8.30479, 15.076923], [8.241506, 6.290253, 16.367725], [8.271652, 9.39553, 17.258926], [6.626182, 7.350001, 18.364263], [4.964651, 5.233877, 19.390489], [8.26092, 8.343733, 1.03258], [6.61545, 6.298205, 2.137918], [6.645596, 9.403481, 3.029118], [8.035066, 7.388944, 4.31992], [6.025736, 5.6918, 14.011987], [9.067806, 8.903243, 12.721185], [7.445352, 6.78254, 11.829985], [7.452482, 9.962991, 10.724647], [5.790951, 7.846867, 9.698422], [7.43462, 5.730743, 8.672196], [7.44175, 8.911195, 7.566859], [5.819296, 6.790491, 6.675658], [8.861366, 10.001934, 5.384856], [8.504636, 3.07881, 15.076923], [9.894106, 1.064273, 16.367725], [9.924252, 4.16955, 17.258926], [8.278782, 2.124021, 18.364263], [6.617251, 0.007897, 19.390489], [9.91352, 3.117753, 1.03258], [8.26805, 1.072225, 2.137918], [8.298196, 4.177501, 3.029118], [9.687666, 2.162964, 4.31992], [7.678336, 0.46582, 14.011987], [0.804806, 3.677263, 12.721185], [9.097952, 1.55656, 11.829985], [9.105082, 4.737011, 10.724647], [7.443551, 2.620887, 9.698422], [9.08722, 0.504763, 8.672196], [9.09435, 3.685215, 7.566859], [7.471896, 1.564511, 6.675658], [0.598366, 4.775954, 5.384856], [0.241636, 8.30479, 15.076923], [1.631106, 6.290253, 16.367725], [1.661252, 9.39553, 17.258926], [0.015782, 7.350001, 18.364263], [8.269851, 5.233877, 19.390489], [1.65052, 8.343733, 1.03258], [9.92065, 6.298205, 2.137918], [0.035196, 9.403481, 3.029118], [1.424666, 7.388944, 4.31992], [9.330936, 5.6918, 14.011987], [2.457406, 8.903243, 12.721185], [0.834952, 6.78254, 11.829985], [0.842082, 9.962991, 10.724647], [9.096151, 7.846867, 9.698422], [0.82422, 5.730743, 8.672196], [0.83135, 8.911195, 7.566859], [9.124496, 6.790491, 6.675658], [2.250966, 10.001934, 5.384856]]}}, {"cell": "Σ5(310) tilt boundary with one K", "site": "in place of one Ta, 0.1 Å from site 1, with like sites only 2.94 Å apart, 15 neighbours at 2.74–3.84 Å and the next at 4.33", "energy_from_the_grain_eV": -2.056, "k_mesh": [3, 3, 2], "energy_eV": -1065560.0541201408, "stress_GPa": [[2.8013, -0.2668, -0.2497], [-0.2668, 0.8308, -0.2647], [-0.2497, -0.2647, -1.367]], "total_site_moment_bohr_magnetons": 0.0, "start_made_by": "relaxation in the learned potential PET-OMat", "start_angstrom": {"symbols": ["Ta", "Ta", "Ta", "Ta", "Ta", "Ta", "Ta", "Ta", "Ta", "Ta", "Ta", "Ta", "Ta", "Ta", "Ta", "Ta", "Ta", "Ta", "Ta", "Ta", "Ta", "Ta", "Ta", "Ta", "Ta", "Ta", "Ta", "Ta", "Ta", "Ta", "Ta", "Ta", "Ta", "Ta", "Ta", "Ta", "Ta", "Ta", "Ta", "Ta", "Ta", "Ta", "Ta", "Ta", "Ta", "Ta", "Ta", "Ta", "Ta", "Ta", "Ta", "Ta", "Ta", "Ta", "Ta", "Ta", "Ta", "Ta", "Ta", "Ta", "Ta", "Ta", "Ta", "Ta", "Ta", "Ta", "Ta", "Ta", "Ta", "Ta", "Ta", "Ta", "Ta", "Ta", "Ta", "Ta", "Ta", "Ta", "Ta", "Ta", "Ta", "Ta", "Ta", "Ta", "Ta", "Ta", "Ta", "Ta", "Ta", "Ta", "Ta", "Ta", "Ta", "Ta", "Ta", "Ta", "Ta", "Ta", "Ta", "K", "Ta", "Ta", "Ta", "Ta", "Ta", "Ta", "Ta", "Ta"], "cell": [[9.9156, 0.0, 0.0], [0.0, 10.45196, 0.0], [0.0, 0.0, 19.384134]], "positions": [[1.974845, 2.997108, 15.04417], [3.32705, 1.098878, 16.40377], [3.337536, 4.221841, 17.253648], [1.699461, 2.173863, 18.397269], [9.936598, 0.061874, 19.441883], [3.324182, 3.158204, 1.044631], [1.660335, 1.116775, 2.159563], [1.705836, 4.205499, 3.041447], [3.088403, 2.177792, 4.332552], [1.024103, 0.466033, 13.990643], [4.103578, 3.599704, 12.668505], [2.47082, 1.506061, 11.809683], [2.463648, 4.685887, 10.688563], [0.815035, 2.588538, 9.695503], [2.462062, 0.479922, 8.667281], [2.470741, 3.658029, 7.542545], [0.857599, 1.536524, 6.657863], [3.916032, 4.774147, 5.386633], [3.578046, 8.297227, 15.107637], [5.006507, 6.318204, 16.413254], [4.967547, 9.449051, 17.297763], [3.334146, 7.379319, 18.393464], [1.689563, 5.264592, 19.400549], [4.966647, 8.37898, 1.056702], [3.32131, 6.325189, 2.147733], [3.347244, 9.444568, 3.032862], [4.698043, 7.430169, 4.332944], [2.968467, 5.563292, 14.113727], [5.751594, 8.850996, 12.727312], [4.088999, 6.769532, 11.76911], [4.122403, 9.931497, 10.742035], [2.477147, 7.828954, 9.665268], [4.115158, 5.694961, 8.641538], [4.139738, 8.883828, 7.563585], [2.507139, 6.771971, 6.66267], [5.55159, 10.00889, 5.395909], [5.139323, 3.155964, 15.086457], [6.593841, 1.129175, 16.356767], [6.704857, 4.19428, 17.226376], [5.00964, 2.185844, 18.371988], [3.329097, 0.054384, 19.415309], [6.625819, 3.157848, 1.038019], [4.975807, 1.10909, 2.14862], [5.010327, 4.21051, 3.032388], [6.376795, 2.187748, 4.332847], [4.32652, 0.432726, 14.020375], [7.303172, 3.605178, 12.717151], [5.79234, 1.492256, 11.835411], [5.777447, 4.700735, 10.693028], [4.119816, 2.586697, 9.680646], [5.773161, 0.480487, 8.675404], [5.781511, 3.661136, 7.549814], [4.15942, 1.549921, 6.681813], [7.253271, 4.754262, 5.398], [6.749482, 8.361013, 15.184875], [8.289896, 6.38332, 16.539059], [8.243272, 9.443991, 17.330478], [6.630992, 7.393057, 18.427976], [4.990864, 5.260725, 19.409478], [8.274006, 8.387703, 1.081391], [6.622601, 6.333553, 2.152014], [6.654115, 9.435053, 3.053126], [8.045406, 7.40572, 4.323172], [5.796664, 5.766059, 13.90094], [9.076653, 8.88305, 12.679658], [7.381537, 6.749817, 11.705313], [7.434971, 9.923168, 10.713509], [5.76782, 7.831187, 9.665184], [7.415528, 5.700991, 8.647924], [7.433324, 8.893071, 7.548406], [5.818492, 6.764031, 6.650107], [8.860694, 10.010364, 5.394891], [8.584083, 2.840778, 15.059048], [9.934172, 1.055885, 16.422625], [9.989194, 4.188147, 17.250621], [8.290803, 2.169419, 18.386222], [6.631951, 0.063891, 19.426512], [9.93844, 3.157561, 1.044741], [8.276727, 1.10978, 2.15707], [8.309936, 4.218662, 3.020722], [9.642905, 2.218386, 4.346345], [7.743227, 0.355251, 14.053025], [0.813505, 3.598003, 12.663366], [9.075813, 1.533125, 11.834114], [9.054427, 4.666764, 10.688083], [7.425099, 2.581547, 9.6947], [9.080112, 0.48474, 8.661229], [9.093505, 3.650878, 7.548765], [7.46161, 1.548837, 6.675925], [0.597984, 4.783312, 5.388087], [0.076133, 8.555807, 15.254011], [1.724552, 6.381262, 16.421308], [1.695017, 9.42255, 17.303966], [0.036779, 7.394637, 18.402567], [8.299592, 5.269223, 19.382406], [1.656933, 8.379345, 1.05938], [9.935912, 6.327974, 2.149122], [0.050771, 9.438271, 3.05141], [1.432465, 7.405792, 4.321438], [9.328755, 5.723557, 14.090753], [2.370788, 8.818684, 12.762611], [0.850595, 6.73944, 11.659577], [0.837759, 9.915647, 10.719658], [9.077752, 7.826914, 9.665498], [0.811308, 5.705381, 8.66082], [0.82075, 8.896842, 7.545099], [9.118433, 6.775229, 6.665106], [2.303609, 9.977639, 5.411533]]}, "relaxed_by_dft_angstrom": {"symbols": ["Ta", "Ta", "Ta", "Ta", "Ta", "Ta", "Ta", "Ta", "Ta", "Ta", "Ta", "Ta", "Ta", "Ta", "Ta", "Ta", "Ta", "Ta", "Ta", "Ta", "Ta", "Ta", "Ta", "Ta", "Ta", "Ta", "Ta", "Ta", "Ta", "Ta", "Ta", "Ta", "Ta", "Ta", "Ta", "Ta", "Ta", "Ta", "Ta", "Ta", "Ta", "Ta", "Ta", "Ta", "Ta", "Ta", "Ta", "Ta", "Ta", "Ta", "Ta", "Ta", "Ta", "Ta", "Ta", "Ta", "Ta", "Ta", "Ta", "Ta", "Ta", "Ta", "Ta", "Ta", "Ta", "Ta", "Ta", "Ta", "Ta", "Ta", "Ta", "Ta", "Ta", "Ta", "Ta", "Ta", "Ta", "Ta", "Ta", "Ta", "Ta", "Ta", "Ta", "Ta", "Ta", "Ta", "Ta", "Ta", "Ta", "Ta", "Ta", "Ta", "Ta", "Ta", "Ta", "Ta", "Ta", "Ta", "Ta", "K", "Ta", "Ta", "Ta", "Ta", "Ta", "Ta", "Ta", "Ta"], "cell": [[9.9156, 0.0, 0.0], [0.0, 10.45196, 0.0], [0.0, 0.0, 19.384134]], "positions": [[1.959081, 3.041632, 15.100186], [3.370819, 1.111797, 16.41375], [3.354136, 4.245539, 17.287879], [1.735211, 2.1883, 18.39531], [9.972924, 0.075683, 19.43792], [3.342415, 3.166545, 1.059389], [1.705022, 1.126695, 2.152155], [1.76599, 4.205255, 3.113123], [3.261623, 2.096791, 4.260538], [0.938133, 0.54588, 13.920818], [4.085115, 3.573013, 12.677974], [2.428319, 1.498918, 11.77542], [2.423969, 4.675253, 10.699613], [0.771959, 2.583434, 9.68149], [2.416516, 0.45955, 8.672564], [2.407524, 3.666533, 7.519661], [0.814675, 1.523371, 6.681772], [3.99655, 4.720353, 5.394373], [3.682182, 8.269472, 15.097856], [5.046917, 6.291004, 16.416509], [5.018613, 9.464249, 17.296901], [3.378066, 7.400802, 18.384079], [1.732706, 5.283936, 19.409168], [5.020465, 8.389062, 1.077033], [3.335134, 6.345378, 2.168757], [3.376497, 9.457114, 3.046641], [4.74485, 7.419028, 4.322403], [2.982948, 5.574026, 14.10637], [5.711945, 8.842399, 12.759669], [4.043926, 6.777443, 11.778109], [4.066485, 9.905358, 10.753261], [2.43923, 7.812482, 9.659624], [4.064802, 5.67392, 8.642365], [4.091475, 8.862333, 7.565725], [2.49724, 6.732763, 6.630157], [5.427909, 10.069976, 5.382048], [5.073026, 3.195201, 15.140235], [6.601344, 1.146307, 16.329392], [6.752829, 4.206392, 17.204823], [5.05011, 2.198361, 18.3581], [3.367804, 0.061252, 19.407589], [6.67039, 3.173414, 1.025518], [5.042423, 1.083873, 2.117797], [5.040423, 4.238822, 3.003361], [6.325361, 2.207076, 4.319584], [4.243483, 0.452383, 13.982386], [7.186278, 3.515336, 12.802359], [5.746902, 1.455031, 11.813232], [5.752501, 4.689032, 10.727524], [4.077144, 2.580299, 9.678247], [5.740813, 0.459877, 8.666327], [5.774342, 3.633216, 7.569753], [4.098489, 1.573523, 6.712842], [7.231976, 4.749338, 5.407659], [6.816605, 8.383885, 15.178023], [8.324814, 6.402841, 16.526812], [8.259882, 9.472982, 17.35879], [6.67948, 7.406058, 18.421929], [5.024087, 5.283727, 19.408556], [8.29289, 8.392691, 1.093268], [6.672538, 6.337461, 2.143281], [6.725313, 9.435782, 3.122854], [8.210117, 7.323374, 4.264527], [5.776188, 5.804978, 13.875097], [9.032845, 8.850882, 12.687146], [7.300844, 6.778609, 11.704902], [7.398314, 9.904182, 10.710019], [5.708812, 7.825899, 9.655639], [7.364623, 5.678791, 8.668271], [7.365779, 8.901512, 7.520939], [5.779113, 6.748771, 6.673013], [8.945929, 9.95566, 5.398439], [8.696026, 2.841287, 15.045089], [9.962593, 1.034826, 16.425813], [10.029972, 4.213831, 17.271641], [8.319712, 2.185585, 18.379155], [6.668132, 0.074875, 19.42297], [9.980609, 3.17103, 1.062447], [8.292439, 1.130392, 2.165925], [8.334263, 4.229259, 3.034401], [9.686331, 2.20352, 4.330075], [7.773471, 0.383967, 14.03236], [0.808503, 3.553199, 12.677395], [9.026842, 1.541651, 11.808618], [9.006974, 4.648426, 10.730246], [7.386888, 2.561791, 9.696857], [9.029798, 0.462145, 8.651204], [9.050604, 3.628626, 7.55944], [7.451777, 1.517979, 6.641681], [0.454406, 4.851112, 5.373302], [0.088103, 8.627031, 15.253136], [1.754033, 6.399098, 16.401659], [1.748152, 9.430287, 17.292771], [0.088161, 7.405839, 18.387259], [8.337587, 5.277588, 19.373479], [1.705583, 8.39642, 1.044575], [10.006855, 6.301843, 2.12251], [0.07992, 9.466344, 3.016164], [1.360757, 7.438501, 4.325466], [9.324614, 5.721868, 14.066622], [2.304099, 8.795406, 12.826024], [0.808619, 6.735893, 11.629584], [0.800856, 9.900643, 10.729672], [9.023102, 7.811313, 9.663103], [0.784491, 5.685734, 8.661716], [0.813719, 8.864441, 7.553262], [9.0476, 6.792517, 6.712826], [2.278255, 9.9848, 5.418296]]}}, {"cell": "Σ5(310) tilt boundary with one K", "site": "in place of one Ta, 0.6 Å from site 2, 3 neighbours at 2.64–2.99 Å and the next at 3.16", "energy_from_the_grain_eV": -1.781, "k_mesh": [3, 3, 2], "energy_eV": -1065559.7864286758, "stress_GPa": [[2.5044, -0.2216, -0.0586], [-0.2216, 1.4178, 0.0201], [-0.0586, 0.0201, -1.2043]], "total_site_moment_bohr_magnetons": 0.0, "start_made_by": "relaxation in the learned potential PET-OMat", "start_angstrom": {"symbols": ["Ta", "Ta", "Ta", "Ta", "Ta", "Ta", "Ta", "Ta", "Ta", "Ta", "Ta", "Ta", "Ta", "Ta", "Ta", "Ta", "K", "Ta", "Ta", "Ta", "Ta", "Ta", "Ta", "Ta", "Ta", "Ta", "Ta", "Ta", "Ta", "Ta", "Ta", "Ta", "Ta", "Ta", "Ta", "Ta", "Ta", "Ta", "Ta", "Ta", "Ta", "Ta", "Ta", "Ta", "Ta", "Ta", "Ta", "Ta", "Ta", "Ta", "Ta", "Ta", "Ta", "Ta", "Ta", "Ta", "Ta", "Ta", "Ta", "Ta", "Ta", "Ta", "Ta", "Ta", "Ta", "Ta", "Ta", "Ta", "Ta", "Ta", "Ta", "Ta", "Ta", "Ta", "Ta", "Ta", "Ta", "Ta", "Ta", "Ta", "Ta", "Ta", "Ta", "Ta", "Ta", "Ta", "Ta", "Ta", "Ta", "Ta", "Ta", "Ta", "Ta", "Ta", "Ta", "Ta", "Ta", "Ta", "Ta", "Ta", "Ta", "Ta", "Ta", "Ta", "Ta", "Ta", "Ta", "Ta"], "cell": [[9.9156, 0.0, 0.0], [0.0, 10.45196, 0.0], [0.0, 0.0, 19.384134]], "positions": [[1.882344, 3.091558, 15.098547], [3.26595, 1.067245, 16.368741], [3.292575, 4.175649, 17.271363], [1.649096, 2.127122, 18.373713], [9.910749, 0.017836, 19.395158], [3.276916, 3.118144, 1.050664], [1.602961, 1.122553, 2.184586], [1.699467, 4.092261, 3.130245], [3.523313, 2.045808, 4.141387], [1.06709, 0.476806, 14.030979], [4.111096, 3.678696, 12.747964], [2.501937, 1.551353, 11.853322], [2.501844, 4.731901, 10.744454], [0.843942, 2.632147, 9.766505], [2.521601, 0.469064, 8.73667], [2.474022, 3.721221, 7.651708], [1.073694, 1.560698, 6.194777], [3.892795, 4.705371, 5.41035], [3.545517, 8.304463, 15.083881], [4.918676, 6.289636, 16.369179], [4.94754, 9.398079, 17.246494], [3.298785, 7.347912, 18.366009], [1.637525, 5.236425, 19.403418], [4.926307, 8.33603, 1.001287], [3.273119, 6.280006, 2.149948], [3.314236, 9.431817, 2.995387], [4.656346, 7.381024, 4.345397], [2.717057, 5.695903, 14.030825], [5.77664, 8.908372, 12.734233], [4.143025, 6.780153, 11.862814], [4.157603, 9.957541, 10.763713], [2.491571, 7.843734, 9.736075], [4.14461, 5.729076, 8.714843], [4.200745, 8.864086, 7.644568], [2.531163, 6.762125, 6.697442], [5.601013, 9.958984, 5.387967], [5.184944, 3.082834, 15.09226], [6.578715, 1.065713, 16.356338], [6.605785, 4.176109, 17.249242], [4.950426, 2.131091, 18.341627], [3.270614, 0.006162, 19.377254], [6.578158, 3.137524, 0.970337], [4.995106, 1.051772, 2.033866], [4.999675, 4.198878, 3.025668], [6.474032, 2.120483, 4.24523], [4.376634, 0.464066, 14.029695], [7.419987, 3.679359, 12.749424], [5.807517, 1.558629, 11.866368], [5.807203, 4.735048, 10.764889], [4.139629, 2.613675, 9.730873], [5.812789, 0.505634, 8.742764], [5.781229, 3.720715, 7.631875], [4.287535, 1.575653, 6.744312], [7.278917, 4.741246, 5.437561], [6.849748, 8.300928, 15.081315], [8.230916, 6.292052, 16.375068], [8.261752, 9.400278, 17.250751], [6.607606, 7.354964, 18.354406], [4.929519, 5.238949, 19.380952], [8.259439, 8.346513, 1.020982], [6.556917, 6.338204, 2.112516], [6.612733, 9.363006, 2.982744], [8.05681, 7.386643, 4.313648], [6.021339, 5.69402, 14.025411], [9.079947, 8.903675, 12.73149], [7.458008, 6.78322, 11.856873], [7.474814, 9.967513, 10.745443], [5.808466, 7.828243, 9.736692], [7.436982, 5.737718, 8.707811], [7.477165, 8.941461, 7.61099], [5.842994, 6.774523, 6.678278], [8.555732, 10.051627, 5.24633], [8.50935, 3.078968, 15.089417], [9.886525, 1.06737, 16.375525], [9.915846, 4.174847, 17.269332], [8.267064, 2.134064, 18.350074], [6.600485, -0.000979, 19.344986], [9.910932, 3.13385, 1.048266], [8.243975, 1.058394, 2.080181], [8.19155, 4.280385, 2.948185], [9.355876, 2.357666, 4.240977], [7.704049, 0.457601, 14.030543], [0.807738, 3.679102, 12.750671], [9.108602, 1.556821, 11.853143], [9.111084, 4.739315, 10.7495], [7.470565, 2.619116, 9.735206], [9.129116, 0.532456, 8.697901], [9.095577, 3.719881, 7.634978], [7.411615, 1.610721, 6.736634], [0.391495, 4.973339, 5.322276], [0.232701, 8.313164, 15.087999], [1.617845, 6.29437, 16.376766], [1.647353, 9.398529, 17.266818], [0.000218, 7.353929, 18.374067], [8.258185, 5.242492, 19.373563], [1.615058, 8.351506, 1.044021], [9.933829, 6.304141, 2.148228], [0.020292, 9.428023, 3.055737], [1.442253, 7.410504, 4.32536], [9.329805, 5.697703, 14.029721], [2.455862, 8.904582, 12.747065], [0.84455, 6.781102, 11.858319], [0.860255, 9.968742, 10.730807], [9.121166, 7.864837, 9.716488], [0.833119, 5.733207, 8.711938], [0.855354, 8.899077, 7.578828], [9.1011, 6.838675, 6.734794], [2.655946, 9.734726, 5.501426]]}, "relaxed_by_dft_angstrom": {"symbols": ["Ta", "Ta", "Ta", "Ta", "Ta", "Ta", "Ta", "Ta", "Ta", "Ta", "Ta", "Ta", "Ta", "Ta", "Ta", "Ta", "K", "Ta", "Ta", "Ta", "Ta", "Ta", "Ta", "Ta", "Ta", "Ta", "Ta", "Ta", "Ta", "Ta", "Ta", "Ta", "Ta", "Ta", "Ta", "Ta", "Ta", "Ta", "Ta", "Ta", "Ta", "Ta", "Ta", "Ta", "Ta", "Ta", "Ta", "Ta", "Ta", "Ta", "Ta", "Ta", "Ta", "Ta", "Ta", "Ta", "Ta", "Ta", "Ta", "Ta", "Ta", "Ta", "Ta", "Ta", "Ta", "Ta", "Ta", "Ta", "Ta", "Ta", "Ta", "Ta", "Ta", "Ta", "Ta", "Ta", "Ta", "Ta", "Ta", "Ta", "Ta", "Ta", "Ta", "Ta", "Ta", "Ta", "Ta", "Ta", "Ta", "Ta", "Ta", "Ta", "Ta", "Ta", "Ta", "Ta", "Ta", "Ta", "Ta", "Ta", "Ta", "Ta", "Ta", "Ta", "Ta", "Ta", "Ta", "Ta"], "cell": [[9.9156, 0.0, 0.0], [0.0, 10.45196, 0.0], [0.0, 0.0, 19.384134]], "positions": [[1.974252, 3.053898, 15.097397], [3.290434, 1.0552, 16.410041], [3.276812, 4.215031, 17.294536], [1.655276, 2.140764, 18.388276], [9.924668, 0.033933, 19.408479], [3.284378, 3.124081, 1.065638], [1.619903, 1.132508, 2.186947], [1.740295, 4.100255, 3.160521], [3.56828, 1.99615, 4.127883], [1.054734, 0.504431, 14.006359], [4.125821, 3.651642, 12.719015], [2.45527, 1.577928, 11.821425], [2.480228, 4.734112, 10.751691], [0.835553, 2.632098, 9.741714], [2.50476, 0.433835, 8.712805], [2.434896, 3.701286, 7.614679], [1.082874, 1.508684, 6.099444], [3.857577, 4.671274, 5.408127], [3.527759, 8.30802, 15.087536], [4.930713, 6.291487, 16.362694], [4.984665, 9.394282, 17.231751], [3.302526, 7.362266, 18.352022], [1.653765, 5.237158, 19.406176], [4.936662, 8.341929, 1.014502], [3.279084, 6.277231, 2.135499], [3.309803, 9.459345, 3.017715], [4.656894, 7.343171, 4.293472], [2.814979, 5.644552, 14.043914], [5.742759, 8.935678, 12.794665], [4.136738, 6.794991, 11.861964], [4.161942, 9.961125, 10.78696], [2.486988, 7.829105, 9.738919], [4.128852, 5.720389, 8.706072], [4.209451, 8.832354, 7.68264], [2.547777, 6.776529, 6.691912], [5.599167, 9.897578, 5.429992], [5.078417, 3.155376, 15.138326], [6.558859, 1.084656, 16.310171], [6.604554, 4.181934, 17.257075], [4.976639, 2.149236, 18.336468], [3.295274, 0.014493, 19.379185], [6.594777, 3.133942, 0.985351], [5.024828, 1.033738, 2.020926], [5.020602, 4.223585, 3.029019], [6.487899, 2.082061, 4.20264], [4.24361, 0.534232, 13.99961], [7.411153, 3.686207, 12.73118], [5.814244, 1.548026, 11.883624], [5.799936, 4.73927, 10.749337], [4.117666, 2.609344, 9.722291], [5.799312, 0.497351, 8.745721], [5.75413, 3.721001, 7.638177], [4.276798, 1.577833, 6.748307], [7.264326, 4.726605, 5.44073], [6.95167, 8.265733, 15.084217], [8.256097, 6.27997, 16.421524], [8.247287, 9.438346, 17.277668], [6.615353, 7.366991, 18.363985], [4.945467, 5.250668, 19.384685], [8.280518, 8.355662, 1.04186], [6.574322, 6.350158, 2.104992], [6.62082, 9.357327, 2.999962], [8.114616, 7.337295, 4.281713], [6.013728, 5.711361, 14.006975], [9.102632, 8.877653, 12.701836], [7.418076, 6.815113, 11.836968], [7.460856, 9.976991, 10.753387], [5.801021, 7.837533, 9.750831], [7.417416, 5.741655, 8.700838], [7.477753, 8.940462, 7.630796], [5.85001, 6.7889, 6.654251], [8.465959, 10.031044, 5.23354], [8.490089, 3.085719, 15.084176], [9.893639, 1.072308, 16.371994], [9.948889, 4.171532, 17.257316], [8.276808, 2.146148, 18.3455], [6.619572, 0.007876, 19.353422], [9.931856, 3.143563, 1.068261], [8.266759, 1.043207, 2.09963], [8.197613, 4.310767, 2.953133], [9.296983, 2.347032, 4.259761], [7.80915, 0.414021, 14.035921], [0.767918, 3.705268, 12.801677], [9.103942, 1.577603, 11.836688], [9.113039, 4.744341, 10.756004], [7.459424, 2.616285, 9.730112], [9.123034, 0.540814, 8.649561], [9.086952, 3.690146, 7.634359], [7.358272, 1.632023, 6.722177], [0.353982, 4.942415, 5.336189], [0.138322, 8.387921, 15.12957], [1.598543, 6.318773, 16.333581], [1.646432, 9.410239, 17.27579], [0.031071, 7.367669, 18.376932], [8.278871, 5.245097, 19.37757], [1.631752, 8.371541, 1.054907], [9.980764, 6.298371, 2.137614], [0.062645, 9.430188, 3.082559], [1.454027, 7.362174, 4.324721], [9.200741, 5.764234, 14.005699], [2.44152, 8.911483, 12.742516], [0.856522, 6.762496, 11.875433], [0.855078, 9.971392, 10.71106], [9.122194, 7.860693, 9.717034], [0.828545, 5.711043, 8.704361], [0.852048, 8.874739, 7.562135], [9.072984, 6.82825, 6.747467], [2.715845, 9.687733, 5.549258]]}}, {"cell": "clean Σ5(210) tilt boundary", "k_mesh": [3, 5, 2], "energy_eV": -835308.8032134116, "stress_GPa": [[0.7953, 0.0157, -0.1755], [0.0157, 1.0416, 0.3076], [-0.1755, 0.3076, 0.9779]], "total_site_moment_bohr_magnetons": 0.0, "start_made_by": "relaxation in the learned potential PET-OMat", "start_angstrom": {"symbols": ["Ta", "Ta", "Ta", "Ta", "Ta", "Ta", "Ta", "Ta", "Ta", "Ta", "Ta", "Ta", "Ta", "Ta", "Ta", "Ta", "Ta", "Ta", "Ta", "Ta", "Ta", "Ta", "Ta", "Ta", "Ta", "Ta", "Ta", "Ta", "Ta", "Ta", "Ta", "Ta", "Ta", "Ta", "Ta", "Ta", "Ta", "Ta", "Ta", "Ta", "Ta", "Ta", "Ta", "Ta", "Ta", "Ta", "Ta", "Ta", "Ta", "Ta", "Ta", "Ta", "Ta", "Ta", "Ta", "Ta", "Ta", "Ta", "Ta", "Ta", "Ta", "Ta", "Ta", "Ta", "Ta", "Ta", "Ta", "Ta", "Ta", "Ta", "Ta", "Ta", "Ta", "Ta", "Ta", "Ta", "Ta", "Ta", "Ta", "Ta", "Ta", "Ta", "Ta", "Ta"], "cell": [[9.9156, 0.0, 0.0], [0.0, 7.390652, -0.0], [-0.110173, -1.354953, 21.16825]], "positions": [[2.331821, 5.720113, 16.46456], [0.707757, 3.437848, 17.27122], [2.367544, 1.198331, 17.72173], [0.707716, -0.966713, 18.577754], [2.358245, 4.180233, 19.387665], [0.709623, 1.94522, 20.054784], [2.362654, -0.242961, 20.779695], [0.817582, 6.259807, 0.418793], [2.470614, 4.071626, 1.143704], [0.821991, 1.836613, 1.810823], [2.47252, 6.983559, 2.620734], [0.812692, 4.818515, 3.476759], [2.47248, 2.578999, 3.927269], [0.848415, 0.296733, 4.733928], [2.388651, 2.924441, 15.149951], [0.732901, 0.554519, 15.19056], [2.448808, 5.698879, 13.828199], [0.764346, 3.420771, 13.027837], [2.407358, 1.151519, 12.613244], [0.765947, 6.351472, 11.695096], [2.420421, 4.150055, 10.894097], [0.759815, 1.866792, 10.304392], [2.41429, -0.334626, 9.503392], [0.772878, 4.865328, 8.585244], [2.41589, 2.596075, 8.170651], [0.731429, 0.317967, 7.370289], [2.447335, 5.462327, 6.007928], [0.791585, 3.092405, 6.048538], [5.637021, 5.720113, 16.46456], [4.012957, 3.437848, 17.27122], [5.672744, 1.198331, 17.72173], [4.012916, -0.966713, 18.577754], [5.663445, 4.180233, 19.387665], [4.014823, 1.94522, 20.054784], [5.667854, -0.242961, 20.779695], [4.122782, 6.259807, 0.418793], [5.775814, 4.071626, 1.143704], [4.127191, 1.836613, 1.810823], [5.77772, 6.983559, 2.620734], [4.117892, 4.818515, 3.476759], [5.77768, 2.578999, 3.927269], [4.153615, 0.296733, 4.733928], [5.693851, 2.924441, 15.149951], [4.038101, 0.554519, 15.19056], [5.754008, 5.698879, 13.828199], [4.069546, 3.420771, 13.027837], [5.712558, 1.151519, 12.613244], [4.071147, 6.351472, 11.695096], [5.725621, 4.150055, 10.894097], [4.065015, 1.866792, 10.304392], [5.71949, -0.334626, 9.503392], [4.078078, 4.865328, 8.585244], [5.72109, 2.596075, 8.170651], [4.036629, 0.317967, 7.370289], [5.752535, 5.462327, 6.007928], [4.096785, 3.092405, 6.048538], [8.942221, 5.720113, 16.46456], [7.318157, 3.437848, 17.27122], [8.977944, 1.198331, 17.72173], [7.318116, -0.966713, 18.577754], [8.968645, 4.180233, 19.387665], [7.320023, 1.94522, 20.054784], [8.973054, -0.242961, 20.779695], [7.427982, 6.259807, 0.418793], [9.081014, 4.071626, 1.143704], [7.432391, 1.836613, 1.810823], [9.08292, 6.983559, 2.620734], [7.423092, 4.818515, 3.476759], [9.08288, 2.578999, 3.927269], [7.458815, 0.296733, 4.733928], [8.999051, 2.924441, 15.149951], [7.343301, 0.554519, 15.19056], [9.059208, 5.698879, 13.828199], [7.374746, 3.420771, 13.027837], [9.017758, 1.151519, 12.613244], [7.376347, 6.351472, 11.695096], [9.030821, 4.150055, 10.894097], [7.370215, 1.866792, 10.304392], [9.02469, -0.334626, 9.503392], [7.383278, 4.865328, 8.585244], [9.02629, 2.596075, 8.170651], [7.341829, 0.317967, 7.370289], [9.057735, 5.462327, 6.007928], [7.401985, 3.092405, 6.048538]]}, "relaxed_by_dft_angstrom": {"symbols": ["Ta", "Ta", "Ta", "Ta", "Ta", "Ta", "Ta", "Ta", "Ta", "Ta", "Ta", "Ta", "Ta", "Ta", "Ta", "Ta", "Ta", "Ta", "Ta", "Ta", "Ta", "Ta", "Ta", "Ta", "Ta", "Ta", "Ta", "Ta", "Ta", "Ta", "Ta", "Ta", "Ta", "Ta", "Ta", "Ta", "Ta", "Ta", "Ta", "Ta", "Ta", "Ta", "Ta", "Ta", "Ta", "Ta", "Ta", "Ta", "Ta", "Ta", "Ta", "Ta", "Ta", "Ta", "Ta", "Ta", "Ta", "Ta", "Ta", "Ta", "Ta", "Ta", "Ta", "Ta", "Ta", "Ta", "Ta", "Ta", "Ta", "Ta", "Ta", "Ta", "Ta", "Ta", "Ta", "Ta", "Ta", "Ta", "Ta", "Ta", "Ta", "Ta", "Ta", "Ta"], "cell": [[9.9156, 0.0, 0.0], [0.0, 7.390652, 0.0], [-0.110173, -1.354953, 21.16825]], "positions": [[2.364726, 5.75536, 16.463257], [0.719216, 3.47511, 17.212908], [2.372584, 1.212873, 17.732911], [0.716067, -0.950375, 18.573926], [2.365039, 4.183487, 19.363281], [0.711628, 1.952813, 20.061091], [2.363083, -0.239271, 20.784407], [0.817154, 6.256117, 0.414081], [2.468608, 4.064034, 1.137398], [0.815198, 1.833359, 1.835207], [2.464169, 6.967221, 2.624562], [0.807653, 4.803973, 3.465577], [2.461021, 2.541736, 3.985581], [0.815511, 0.261486, 4.735232], [2.391079, 2.833322, 15.153283], [0.73687, 0.506057, 15.173899], [2.424393, 5.732761, 13.83112], [0.758031, 3.450797, 13.090516], [2.407962, 1.176406, 12.5863], [0.762352, 6.370511, 11.702015], [2.417459, 4.134384, 10.928939], [0.762777, 1.882463, 10.269549], [2.417885, -0.353665, 9.496474], [0.772275, 4.84044, 8.612188], [2.422205, 2.56605, 8.107973], [0.755844, 0.284086, 7.367368], [2.443366, 5.51079, 6.024589], [0.789157, 3.183525, 6.045205], [5.669926, 5.75536, 16.463257], [4.024416, 3.47511, 17.212908], [5.677784, 1.212873, 17.732911], [4.021267, -0.950375, 18.573926], [5.670239, 4.183487, 19.363281], [4.016828, 1.952813, 20.061091], [5.668283, -0.239271, 20.784407], [4.122354, 6.256117, 0.414081], [5.773808, 4.064034, 1.137398], [4.120398, 1.833359, 1.835207], [5.769369, 6.967221, 2.624562], [4.112853, 4.803973, 3.465577], [5.766221, 2.541736, 3.985581], [4.120711, 0.261486, 4.735232], [5.696279, 2.833322, 15.153283], [4.04207, 0.506057, 15.173899], [5.729593, 5.732761, 13.83112], [4.063231, 3.450797, 13.090516], [5.713162, 1.176406, 12.5863], [4.067552, 6.370511, 11.702015], [5.722659, 4.134384, 10.928939], [4.067977, 1.882463, 10.269549], [5.723085, -0.353665, 9.496474], [4.077475, 4.84044, 8.612188], [5.727405, 2.56605, 8.107973], [4.061044, 0.284086, 7.367368], [5.748566, 5.51079, 6.024589], [4.094357, 3.183525, 6.045205], [8.975126, 5.75536, 16.463257], [7.329616, 3.47511, 17.212908], [8.982984, 1.212873, 17.732911], [7.326467, -0.950375, 18.573926], [8.975439, 4.183487, 19.363281], [7.322028, 1.952813, 20.061091], [8.973483, -0.239271, 20.784407], [7.427554, 6.256117, 0.414081], [9.079008, 4.064034, 1.137398], [7.425598, 1.833359, 1.835207], [9.074569, 6.967221, 2.624562], [7.418053, 4.803973, 3.465577], [9.071421, 2.541736, 3.985581], [7.425911, 0.261486, 4.735232], [9.001479, 2.833322, 15.153283], [7.34727, 0.506057, 15.173899], [9.034793, 5.732761, 13.83112], [7.368431, 3.450797, 13.090516], [9.018362, 1.176406, 12.5863], [7.372752, 6.370511, 11.702015], [9.027859, 4.134384, 10.928939], [7.373177, 1.882463, 10.269549], [9.028285, -0.353665, 9.496474], [7.382675, 4.84044, 8.612188], [9.032605, 2.56605, 8.107973], [7.366244, 0.284086, 7.367368], [9.053766, 5.51079, 6.024589], [7.399557, 3.183525, 6.045205]]}}, {"cell": "Σ5(210) tilt boundary with one K", "site": "in place of one Ta, 0.4 Å from site 3, with like sites only 2.63 Å apart, 12 neighbours at 2.66–3.68 Å and the next at 3.98", "energy_from_the_grain_eV": -1.932, "k_mesh": [3, 5, 2], "energy_eV": -826902.5006991078, "stress_GPa": [[-0.2665, 0.0023, -0.1923], [0.0023, -0.2129, -0.216], [-0.1923, -0.216, -1.2124]], "total_site_moment_bohr_magnetons": 0.0, "start_made_by": "relaxation in the learned potential PET-OMat", "start_angstrom": {"symbols": ["Ta", "Ta", "Ta", "Ta", "Ta", "Ta", "Ta", "Ta", "Ta", "Ta", "Ta", "Ta", "Ta", "Ta", "Ta", "Ta", "Ta", "Ta", "Ta", "Ta", "Ta", "Ta", "Ta", "Ta", "Ta", "K", "Ta", "Ta", "Ta", "Ta", "Ta", "Ta", "Ta", "Ta", "Ta", "Ta", "Ta", "Ta", "Ta", "Ta", "Ta", "Ta", "Ta", "Ta", "Ta", "Ta", "Ta", "Ta", "Ta", "Ta", "Ta", "Ta", "Ta", "Ta", "Ta", "Ta", "Ta", "Ta", "Ta", "Ta", "Ta", "Ta", "Ta", "Ta", "Ta", "Ta", "Ta", "Ta", "Ta", "Ta", "Ta", "Ta", "Ta", "Ta", "Ta", "Ta", "Ta", "Ta", "Ta", "Ta", "Ta", "Ta", "Ta", "Ta"], "cell": [[9.9156, 0.0, 0.0], [0.0, 7.390652, 0.0], [-0.110173, -1.354953, 21.16825]], "positions": [[2.396034, 5.74543, 16.485298], [0.735822, 3.445363, 17.218763], [2.385951, 1.177539, 17.733676], [0.731236, -0.993207, 18.582393], [2.380828, 4.128935, 19.358589], [0.7268, 1.890775, 20.055974], [2.377744, -0.296762, 20.778103], [0.831359, 6.175083, 0.3753], [2.487246, 3.978897, 1.115295], [0.830018, 1.750678, 1.839314], [2.506577, 6.883619, 2.552426], [0.822341, 4.736872, 3.420947], [2.456302, 2.456755, 4.022369], [0.824393, 0.187048, 4.475333], [2.397663, 2.837082, 15.177848], [0.741866, 0.513324, 15.160719], [2.384652, 5.770997, 13.872703], [0.744736, 3.521181, 13.137248], [2.403556, 1.249472, 12.625543], [0.747682, 6.470989, 11.762091], [2.408383, 4.254412, 10.96033], [0.754262, 2.010572, 10.374628], [2.413287, -0.226529, 9.600201], [0.758689, 4.900958, 8.710688], [2.43172, 2.664539, 8.209843], [0.696619, 0.306897, 7.11733], [2.619947, 5.455433, 5.856185], [0.793129, 3.46721, 6.057751], [5.698061, 5.744036, 16.478743], [4.042432, 3.446277, 17.222881], [5.690888, 1.175519, 17.729253], [4.039123, -0.995644, 18.587519], [5.686821, 4.128191, 19.359737], [4.033706, 1.892932, 20.053026], [5.68242, -0.29745, 20.786334], [4.142162, 6.188594, 0.393396], [5.78766, 3.983608, 1.12316], [4.134562, 1.766333, 1.834631], [5.782158, 6.888132, 2.602226], [4.137625, 4.7018, 3.433321], [5.779506, 2.45252, 3.999194], [4.139196, 0.196681, 4.728548], [5.699973, 2.838759, 15.175841], [4.047786, 0.511842, 15.136421], [5.696125, 5.773867, 13.85855], [4.050164, 3.525789, 13.127777], [5.704615, 1.261835, 12.615907], [4.045789, 6.470189, 11.780459], [5.70897, 4.248664, 10.960668], [4.054424, 1.9933, 10.32865], [5.708735, -0.247106, 9.616233], [4.049214, 4.972825, 8.611352], [5.721404, 2.692373, 8.17192], [4.156571, 0.328045, 7.441826], [5.759145, 5.439081, 5.903535], [4.09713, 3.103414, 6.079387], [9.001656, 5.744389, 16.485303], [7.345815, 3.445582, 17.222902], [8.995524, 1.176651, 17.733144], [7.339297, -0.996287, 18.587641], [8.992086, 4.128194, 19.358771], [7.335418, 1.891886, 20.052885], [8.987992, -0.297948, 20.777864], [7.437919, 6.188083, 0.393378], [9.091446, 3.977862, 1.113768], [7.438589, 1.762553, 1.833639], [9.066007, 6.882326, 2.560927], [7.419929, 4.698273, 3.425736], [9.097995, 2.451306, 4.017084], [7.414546, 0.196614, 4.719498], [8.999553, 2.833959, 15.176878], [7.351913, 0.510429, 15.134311], [9.010349, 5.768463, 13.873744], [7.356303, 3.524386, 13.126811], [9.006196, 1.247317, 12.621939], [7.365776, 6.470224, 11.781536], [9.007701, 4.254733, 10.956342], [7.360015, 1.993177, 10.326639], [8.998017, -0.224147, 9.615524], [7.402606, 4.979317, 8.603196], [9.017428, 2.657766, 8.220113], [7.16979, 0.331496, 7.428064], [8.901308, 5.428264, 5.818899], [7.423011, 3.100383, 6.074442]]}, "relaxed_by_dft_angstrom": {"symbols": ["Ta", "Ta", "Ta", "Ta", "Ta", "Ta", "Ta", "Ta", "Ta", "Ta", "Ta", "Ta", "Ta", "Ta", "Ta", "Ta", "Ta", "Ta", "Ta", "Ta", "Ta", "Ta", "Ta", "Ta", "Ta", "K", "Ta", "Ta", "Ta", "Ta", "Ta", "Ta", "Ta", "Ta", "Ta", "Ta", "Ta", "Ta", "Ta", "Ta", "Ta", "Ta", "Ta", "Ta", "Ta", "Ta", "Ta", "Ta", "Ta", "Ta", "Ta", "Ta", "Ta", "Ta", "Ta", "Ta", "Ta", "Ta", "Ta", "Ta", "Ta", "Ta", "Ta", "Ta", "Ta", "Ta", "Ta", "Ta", "Ta", "Ta", "Ta", "Ta", "Ta", "Ta", "Ta", "Ta", "Ta", "Ta", "Ta", "Ta", "Ta", "Ta", "Ta", "Ta"], "cell": [[9.9156, 0.0, 0.0], [0.0, 7.390652, 0.0], [-0.110173, -1.354953, 21.16825]], "positions": [[2.37022, 5.685571, 16.455903], [0.724902, 3.401717, 17.236095], [2.377337, 1.139567, 17.735567], [0.720858, -1.025402, 18.56361], [2.367859, 4.10774, 19.357212], [0.716771, 1.869088, 20.0499], [2.369318, -0.32077, 20.76828], [0.822504, 6.149285, 0.347825], [2.481817, 3.958482, 1.116071], [0.819303, 1.743798, 1.828582], [2.518379, 6.867658, 2.526551], [0.812763, 4.710629, 3.388652], [2.440022, 2.466612, 3.991931], [0.813191, 0.084365, 4.422083], [2.397885, 2.844476, 15.191047], [0.740076, 0.517049, 15.190242], [2.423327, 5.82233, 13.846536], [0.754567, 3.574132, 13.175132], [2.412958, 1.284927, 12.639034], [0.759102, 6.498318, 11.743556], [2.421322, 4.284861, 10.984772], [0.765846, 2.029409, 10.387512], [2.414705, -0.206749, 9.585727], [0.771328, 4.945359, 8.697717], [2.45896, 2.703468, 8.291052], [0.760786, 0.477939, 7.04897], [2.59606, 5.44603, 5.811411], [0.789483, 3.489685, 6.114171], [5.674261, 5.690082, 16.45068], [4.030468, 3.402495, 17.247496], [5.682249, 1.142735, 17.740536], [4.02976, -1.024174, 18.569173], [5.675456, 4.11237, 19.366402], [4.023147, 1.868025, 20.055769], [5.673197, -0.325017, 20.771318], [4.135656, 6.175676, 0.387716], [5.77814, 3.967759, 1.128776], [4.136354, 1.744893, 1.825257], [5.773331, 6.878744, 2.604171], [4.15201, 4.678081, 3.426084], [5.767909, 2.445176, 4.024838], [4.095921, 0.184167, 4.72291], [5.696897, 2.862897, 15.186949], [4.049438, 0.526738, 15.187175], [5.717129, 5.820904, 13.831427], [4.061198, 3.560341, 13.148959], [5.713152, 1.28746, 12.623227], [4.055367, 6.494322, 11.759698], [5.720389, 4.278645, 10.969957], [4.06536, 2.022267, 10.35038], [5.724032, -0.213957, 9.601523], [4.048179, 5.006562, 8.605691], [5.73316, 2.743184, 8.211259], [4.229623, 0.363168, 7.424032], [5.756052, 5.374744, 5.909026], [4.047376, 3.049106, 6.100789], [8.982782, 5.685467, 16.455554], [7.333754, 3.403092, 17.246295], [8.98783, 1.139794, 17.735466], [7.327765, -1.023485, 18.567391], [8.983047, 4.107711, 19.356529], [7.325251, 1.868351, 20.054944], [8.977295, -0.321101, 20.767157], [7.424491, 6.175296, 0.385948], [9.07498, 3.958393, 1.114614], [7.417174, 1.745019, 1.824503], [9.029947, 6.867933, 2.52382], [7.386808, 4.6775, 3.423779], [9.095133, 2.467464, 3.986854], [7.446175, 0.186379, 4.718387], [8.997096, 2.843016, 15.191103], [7.3452, 0.525186, 15.19137], [9.010837, 5.823138, 13.846437], [7.363583, 3.560686, 13.149482], [9.013187, 1.284844, 12.639497], [7.379001, 6.492913, 11.759438], [9.019458, 4.282645, 10.984273], [7.379552, 2.021241, 10.351501], [9.029533, -0.209369, 9.586526], [7.412909, 5.005247, 8.60491], [9.007612, 2.697402, 8.297914], [7.209476, 0.357363, 7.417781], [8.911439, 5.441093, 5.809559], [7.461214, 3.043033, 6.10097]]}}, {"cell": "Σ5(210) tilt boundary with one K", "site": "in place of one Ta, 0.5 Å from site 5, 12 neighbours at 2.98–3.45 Å and the next at 3.89", "energy_from_the_grain_eV": -1.443, "k_mesh": [3, 5, 2], "energy_eV": -826902.0082007321, "stress_GPa": [[-0.192, 0.0517, -0.0762], [0.0517, -0.4953, 0.2577], [-0.0762, 0.2577, -1.2431]], "total_site_moment_bohr_magnetons": 0.0, "start_made_by": "relaxation in the learned potential PET-OMat", "start_angstrom": {"symbols": ["Ta", "Ta", "Ta", "Ta", "Ta", "Ta", "Ta", "Ta", "Ta", "Ta", "Ta", "Ta", "Ta", "Ta", "Ta", "Ta", "Ta", "Ta", "Ta", "Ta", "Ta", "Ta", "Ta", "Ta", "Ta", "Ta", "Ta", "Ta", "Ta", "Ta", "Ta", "Ta", "Ta", "Ta", "Ta", "Ta", "Ta", "Ta", "Ta", "Ta", "Ta", "Ta", "Ta", "Ta", "Ta", "Ta", "Ta", "Ta", "Ta", "Ta", "Ta", "Ta", "Ta", "Ta", "Ta", "Ta", "Ta", "Ta", "Ta", "Ta", "Ta", "Ta", "Ta", "Ta", "Ta", "Ta", "Ta", "Ta", "Ta", "Ta", "Ta", "Ta", "Ta", "Ta", "K", "Ta", "Ta", "Ta", "Ta", "Ta", "Ta", "Ta", "Ta", "Ta"], "cell": [[9.9156, 0.0, 0.0], [0.0, 7.390652, 0.0], [-0.110173, -1.354953, 21.16825]], "positions": [[2.39062, 5.726598, 16.476584], [0.699428, 3.467426, 17.271931], [2.370878, 1.201065, 17.788518], [0.697923, -0.96263, 18.60842], [2.359205, 4.169504, 19.372398], [0.691833, 1.941849, 20.106158], [2.340355, -0.254096, 20.809884], [0.799068, 6.250186, 0.426575], [2.448907, 4.058175, 1.148043], [0.791809, 1.829449, 1.851662], [2.441342, 6.959677, 2.627218], [0.793557, 4.804088, 3.466413], [2.437437, 2.542266, 3.991414], [0.766765, 0.27151, 4.706888], [2.242898, 2.811534, 15.125684], [0.790293, 0.390897, 15.570883], [2.385653, 5.816269, 13.807079], [0.821818, 3.499886, 12.936701], [2.536, 1.198472, 12.57009], [0.827533, 6.341298, 11.564864], [2.492789, 4.151273, 10.888875], [0.826775, 1.881628, 10.246261], [2.468515, -0.331896, 9.44773], [0.825189, 4.859992, 8.562772], [2.457524, 2.578256, 8.075773], [0.839945, 0.316041, 7.316003], [2.451114, 5.532266, 6.009903], [0.785053, 3.222066, 6.03166], [5.599398, 5.737587, 16.464976], [4.006212, 3.443432, 17.131151], [5.634573, 1.204815, 17.796049], [4.002232, -0.97777, 18.608607], [5.63094, 4.168577, 19.372206], [3.992823, 1.949552, 20.085772], [5.64356, -0.252995, 20.809001], [4.099847, 6.245876, 0.422747], [5.749553, 4.058389, 1.1484], [4.09407, 1.826627, 1.850609], [5.743433, 6.960143, 2.62736], [4.097181, 4.800348, 3.462501], [5.742109, 2.542535, 3.991779], [4.06744, 0.273413, 4.717037], [5.837499, 2.802023, 15.129092], [4.033289, 0.549116, 15.209843], [5.852074, 5.809697, 13.808592], [4.090835, 3.537174, 13.16614], [5.653198, 1.205384, 12.577052], [4.106501, 6.382769, 11.676887], [5.72572, 4.152445, 10.898108], [4.111638, 1.911392, 10.233733], [5.756428, -0.32903, 9.451952], [4.108485, 4.85865, 8.585524], [5.772632, 2.577999, 8.078586], [4.135966, 0.307762, 7.335711], [5.751701, 5.533635, 6.010637], [4.100741, 3.216213, 6.037647], [8.942687, 5.741389, 16.474886], [7.306626, 3.464806, 17.26752], [8.96531, 1.19093, 17.835353], [7.295559, -0.960285, 18.607135], [8.952057, 4.177507, 19.415349], [7.297237, 1.943316, 20.106556], [8.950382, -0.255766, 20.822698], [7.400762, 6.250359, 0.426767], [9.057032, 4.063793, 1.158324], [7.396748, 1.829529, 1.851867], [9.049964, 6.962196, 2.626648], [7.400515, 4.804609, 3.466667], [9.047159, 2.541118, 3.98449], [7.367281, 0.272331, 4.707981], [9.000808, 2.918071, 15.239317], [7.246072, 0.40752, 15.56969], [9.116391, 5.52064, 13.785128], [7.367505, 3.526099, 12.956475], [9.038862, 1.012063, 12.965456], [7.389721, 6.344752, 11.574722], [9.061294, 4.186021, 10.811703], [7.393357, 1.884419, 10.254583], [9.069091, -0.361004, 9.372341], [7.386432, 4.861558, 8.566591], [9.07142, 2.578234, 8.098597], [7.433224, 0.317897, 7.317196], [9.059218, 5.557031, 6.027715], [7.41637, 3.225239, 6.032618]]}, "relaxed_by_dft_angstrom": {"symbols": ["Ta", "Ta", "Ta", "Ta", "Ta", "Ta", "Ta", "Ta", "Ta", "Ta", "Ta", "Ta", "Ta", "Ta", "Ta", "Ta", "Ta", "Ta", "Ta", "Ta", "Ta", "Ta", "Ta", "Ta", "Ta", "Ta", "Ta", "Ta", "Ta", "Ta", "Ta", "Ta", "Ta", "Ta", "Ta", "Ta", "Ta", "Ta", "Ta", "Ta", "Ta", "Ta", "Ta", "Ta", "Ta", "Ta", "Ta", "Ta", "Ta", "Ta", "Ta", "Ta", "Ta", "Ta", "Ta", "Ta", "Ta", "Ta", "Ta", "Ta", "Ta", "Ta", "Ta", "Ta", "Ta", "Ta", "Ta", "Ta", "Ta", "Ta", "Ta", "Ta", "Ta", "Ta", "K", "Ta", "Ta", "Ta", "Ta", "Ta", "Ta", "Ta", "Ta", "Ta"], "cell": [[9.9156, 0.0, 0.0], [0.0, 7.390652, 0.0], [-0.110173, -1.354953, 21.16825]], "positions": [[2.413464, 5.693515, 16.456117], [0.721297, 3.425176, 17.340079], [2.389979, 1.179405, 17.79909], [0.708284, -0.984071, 18.614162], [2.3748, 4.164816, 19.38729], [0.707067, 1.919221, 20.099766], [2.361106, -0.274385, 20.806429], [0.81619, 6.230807, 0.423998], [2.463206, 4.033909, 1.155248], [0.808504, 1.818656, 1.849265], [2.463021, 6.945919, 2.616775], [0.802222, 4.781201, 3.470984], [2.456359, 2.519191, 3.997155], [0.821365, 0.235725, 4.690418], [2.208151, 2.858011, 15.112241], [0.80832, 0.431766, 15.605878], [2.321927, 5.826733, 13.782155], [0.827205, 3.500624, 12.885065], [2.537965, 1.221912, 12.566529], [0.807704, 6.374734, 11.546503], [2.489109, 4.183981, 10.877053], [0.805341, 1.903658, 10.257025], [2.448085, -0.29976, 9.439496], [0.820105, 4.900617, 8.557224], [2.44013, 2.611976, 8.08557], [0.760863, 0.372572, 7.29467], [2.44715, 5.521098, 6.041997], [0.777421, 3.191233, 6.036483], [5.578523, 5.695889, 16.441993], [4.012915, 3.395967, 17.147011], [5.634149, 1.18044, 17.796426], [4.009814, -0.99657, 18.592139], [5.633152, 4.16476, 19.385531], [4.005663, 1.930669, 20.085381], [5.649371, -0.275069, 20.804176], [4.112769, 6.218458, 0.429838], [5.762264, 4.033615, 1.155899], [4.112923, 1.815889, 1.853069], [5.758794, 6.945355, 2.615713], [4.108334, 4.77882, 3.46879], [5.763523, 2.519293, 3.99583], [4.11446, 0.247866, 4.710729], [5.883069, 2.848642, 15.107034], [4.029036, 0.575982, 15.270624], [5.898237, 5.799921, 13.771668], [4.078814, 3.575969, 13.163318], [5.619093, 1.21764, 12.566319], [4.08808, 6.400152, 11.666375], [5.693931, 4.181405, 10.878902], [4.089191, 1.92439, 10.232925], [5.731658, -0.299465, 9.438731], [4.093315, 4.887102, 8.585857], [5.745075, 2.61232, 8.086939], [4.086216, 0.328222, 7.323885], [5.755832, 5.522235, 6.044924], [4.102613, 3.198742, 6.034878], [8.953025, 5.730863, 16.458929], [7.294774, 3.431649, 17.337614], [8.969397, 1.160011, 17.854156], [7.302664, -0.98347, 18.611016], [8.961762, 4.166538, 19.446278], [7.303258, 1.919348, 20.098607], [8.962462, -0.279044, 20.824732], [7.409283, 6.23073, 0.422736], [9.069792, 4.045802, 1.161863], [7.417404, 1.818078, 1.848461], [9.06882, 6.945947, 2.60326], [7.416371, 4.781051, 3.47175], [9.067667, 2.508459, 3.984845], [7.405593, 0.23478, 4.689573], [8.994852, 3.055996, 15.275224], [7.245225, 0.434658, 15.600182], [9.068711, 5.507012, 13.747429], [7.347519, 3.489879, 12.8825], [9.034054, 1.038222, 13.021637], [7.369907, 6.369691, 11.545978], [9.047856, 4.237797, 10.805613], [7.370191, 1.903591, 10.258436], [9.047696, -0.322694, 9.364291], [7.367074, 4.900828, 8.556082], [9.050984, 2.640367, 8.132647], [7.412297, 0.371399, 7.294656], [9.058792, 5.529515, 6.032893], [7.424799, 3.189298, 6.037497]]}}, {"cell": "Σ5(210) tilt boundary with one K", "site": "in place of one Ta, 0.3 Å from site 1, 16 neighbours at 3.05–3.96 Å and the next at 4.53", "energy_from_the_grain_eV": -1.388, "k_mesh": [3, 5, 2], "energy_eV": -826901.9714567269, "stress_GPa": [[-1.0504, 0.014, -0.1444], [0.014, -0.1094, 0.3288], [-0.1444, 0.3288, -1.039]], "total_site_moment_bohr_magnetons": 0.0, "start_made_by": "relaxation in the learned potential PET-OMat", "start_angstrom": {"symbols": ["Ta", "Ta", "Ta", "Ta", "Ta", "Ta", "Ta", "Ta", "Ta", "Ta", "Ta", "Ta", "Ta", "Ta", "Ta", "Ta", "Ta", "Ta", "Ta", "Ta", "Ta", "Ta", "Ta", "Ta", "Ta", "Ta", "Ta", "Ta", "Ta", "Ta", "Ta", "Ta", "Ta", "Ta", "Ta", "Ta", "Ta", "Ta", "Ta", "Ta", "Ta", "Ta", "Ta", "K", "Ta", "Ta", "Ta", "Ta", "Ta", "Ta", "Ta", "Ta", "Ta", "Ta", "Ta", "Ta", "Ta", "Ta", "Ta", "Ta", "Ta", "Ta", "Ta", "Ta", "Ta", "Ta", "Ta", "Ta", "Ta", "Ta", "Ta", "Ta", "Ta", "Ta", "Ta", "Ta", "Ta", "Ta", "Ta", "Ta", "Ta", "Ta", "Ta", "Ta"], "cell": [[9.9156, 0.0, 0.0], [0.0, 7.390652, 0.0], [-0.110173, -1.354953, 21.16825]], "positions": [[2.063151, 5.699781, 16.505471], [0.681628, 3.435129, 17.246368], [2.361908, 1.223161, 17.817524], [0.678798, -0.954194, 18.660135], [2.326681, 4.172908, 19.40456], [0.686871, 1.94895, 20.101334], [2.341101, -0.244351, 20.826684], [0.791062, 6.245265, 0.450178], [2.44619, 4.058073, 1.166223], [0.788618, 1.825666, 1.865828], [2.437101, 6.95859, 2.649337], [0.789963, 4.800894, 3.478841], [2.434668, 2.538973, 4.003307], [0.760712, 0.267627, 4.736263], [2.375861, 2.879334, 15.152657], [0.643565, 0.550577, 15.152023], [2.301457, 5.662274, 13.740474], [0.784075, 3.424509, 13.069353], [2.44843, 1.202056, 12.488146], [0.794319, 6.381248, 11.634267], [2.454682, 4.137711, 10.907387], [0.813461, 1.892638, 10.228381], [2.465193, -0.350602, 9.462281], [0.806973, 4.843009, 8.594781], [2.467551, 2.578281, 8.084306], [0.836168, 0.297491, 7.35026], [2.449579, 5.531304, 6.02978], [0.795355, 3.21525, 6.04284], [5.834143, 5.690501, 16.568687], [3.991997, 3.57751, 17.247398], [5.640605, 1.230299, 17.839051], [3.975793, -0.978726, 18.630652], [5.64503, 4.176468, 19.402644], [3.989007, 1.943747, 20.091526], [5.632496, -0.24399, 20.828357], [4.093672, 6.25335, 0.451691], [5.742268, 4.059223, 1.166751], [4.091331, 1.826108, 1.870779], [5.741056, 6.959046, 2.649955], [4.094706, 4.800629, 3.478167], [5.741681, 2.538597, 4.004705], [4.066375, 0.267992, 4.737338], [5.723179, 2.883616, 15.168637], [4.050732, 0.302319, 15.152478], [6.012961, 5.681345, 13.797015], [4.108465, 3.538663, 13.061944], [5.751979, 1.195526, 12.50799], [4.124097, 6.358092, 11.668908], [5.775698, 4.134526, 10.904997], [4.111102, 1.884438, 10.243014], [5.762489, -0.350675, 9.46285], [4.111156, 4.849039, 8.596354], [5.766162, 2.576874, 8.085881], [4.135593, 0.297354, 7.351098], [5.753392, 5.530658, 6.031152], [4.101419, 3.214912, 6.044225], [8.910724, 5.760193, 16.493684], [7.31809, 3.443682, 17.246041], [8.959703, 1.20593, 17.769705], [7.307447, -0.95423, 18.666279], [8.943055, 4.165353, 19.41969], [7.289974, 1.950869, 20.10782], [8.943975, -0.248047, 20.833831], [7.397945, 6.244426, 0.453749], [9.053165, 4.054687, 1.167025], [7.392715, 1.825761, 1.866954], [9.047547, 6.958939, 2.651016], [7.399388, 4.801063, 3.478984], [9.045925, 2.539638, 4.0006], [7.37226, 0.267472, 4.736895], [9.008542, 2.926021, 15.160898], [7.454733, 0.550049, 15.116778], [9.113477, 5.743473, 13.813604], [7.419865, 3.419978, 13.070841], [9.053286, 1.187083, 12.54518], [7.426512, 6.382532, 11.639862], [9.072035, 4.131989, 10.890658], [7.413731, 1.89124, 10.232095], [9.072086, -0.353768, 9.453681], [7.413133, 4.843603, 8.597342], [9.073758, 2.571975, 8.084216], [7.435658, 0.296579, 7.351018], [9.059228, 5.533465, 6.033619], [7.407693, 3.21431, 6.043076]]}, "relaxed_by_dft_angstrom": {"symbols": ["Ta", "Ta", "Ta", "Ta", "Ta", "Ta", "Ta", "Ta", "Ta", "Ta", "Ta", "Ta", "Ta", "Ta", "Ta", "Ta", "Ta", "Ta", "Ta", "Ta", "Ta", "Ta", "Ta", "Ta", "Ta", "Ta", "Ta", "Ta", "Ta", "Ta", "Ta", "Ta", "Ta", "Ta", "Ta", "Ta", "Ta", "Ta", "Ta", "Ta", "Ta", "Ta", "Ta", "K", "Ta", "Ta", "Ta", "Ta", "Ta", "Ta", "Ta", "Ta", "Ta", "Ta", "Ta", "Ta", "Ta", "Ta", "Ta", "Ta", "Ta", "Ta", "Ta", "Ta", "Ta", "Ta", "Ta", "Ta", "Ta", "Ta", "Ta", "Ta", "Ta", "Ta", "Ta", "Ta", "Ta", "Ta", "Ta", "Ta", "Ta", "Ta", "Ta", "Ta"], "cell": [[9.9156, 0.0, 0.0], [0.0, 7.390652, 0.0], [-0.110173, -1.354953, 21.16825]], "positions": [[2.022821, 5.684726, 16.527332], [0.701898, 3.38557, 17.298784], [2.386425, 1.220223, 17.804446], [0.68917, -0.966831, 18.667602], [2.366814, 4.173219, 19.408834], [0.711921, 1.938263, 20.106929], [2.361371, -0.247364, 20.825835], [0.814023, 6.238118, 0.455594], [2.471087, 4.05908, 1.165554], [0.812195, 1.828108, 1.857748], [2.455821, 6.963505, 2.638108], [0.804171, 4.802011, 3.487073], [2.456156, 2.53446, 4.000477], [0.805797, 0.26766, 4.731379], [2.374722, 2.917758, 15.164302], [0.650924, 0.61228, 15.188062], [2.141201, 5.697289, 13.731527], [0.761176, 3.398124, 13.0295], [2.444823, 1.210808, 12.514818], [0.756753, 6.374731, 11.600471], [2.445534, 4.141405, 10.907768], [0.782212, 1.885685, 10.232811], [2.441974, -0.345448, 9.452852], [0.789461, 4.850515, 8.589036], [2.444177, 2.588085, 8.093624], [0.788774, 0.30956, 7.346278], [2.448302, 5.522102, 6.053469], [0.799401, 3.199616, 6.041003], [5.975014, 5.698604, 16.557397], [4.016838, 3.590833, 17.25143], [5.64929, 1.224896, 17.812671], [4.003725, -0.985188, 18.61414], [5.649976, 4.171449, 19.404366], [4.008798, 1.941875, 20.083404], [5.652189, -0.247327, 20.827428], [4.114778, 6.251685, 0.440636], [5.756947, 4.05896, 1.165248], [4.113691, 1.830454, 1.866402], [5.765218, 6.963958, 2.638057], [4.108688, 4.802126, 3.484672], [5.760662, 2.534355, 4.000792], [4.111059, 0.2569, 4.727132], [5.720059, 2.923001, 15.15765], [4.044999, 0.22317, 15.169095], [6.042755, 5.700657, 13.759009], [4.076669, 3.565516, 13.066475], [5.70949, 1.2095, 12.525884], [4.089754, 6.364223, 11.674151], [5.725782, 4.143963, 10.905744], [4.08527, 1.887103, 10.251547], [5.734513, -0.345426, 9.45254], [4.090534, 4.850241, 8.6051], [5.736595, 2.588001, 8.093742], [4.086075, 0.317683, 7.340762], [5.750412, 5.523396, 6.055571], [4.099724, 3.19861, 6.042158], [8.954049, 5.72304, 16.500041], [7.333357, 3.38868, 17.292787], [8.977785, 1.189571, 17.781331], [7.340058, -0.967689, 18.676967], [8.967878, 4.152938, 19.444018], [7.305635, 1.937538, 20.107481], [8.966448, -0.263118, 20.837447], [7.415358, 6.237342, 0.455387], [9.071747, 4.049177, 1.176453], [7.413848, 1.827775, 1.857872], [9.068229, 6.957074, 2.645081], [7.41167, 4.802463, 3.486436], [9.065662, 2.540652, 4.001725], [7.417021, 0.267607, 4.73097], [9.007904, 3.015459, 15.161693], [7.438908, 0.615631, 15.160912], [9.056879, 5.729221, 13.78701], [7.3933, 3.401936, 13.0297], [9.02762, 1.185264, 12.543155], [7.405178, 6.376754, 11.608195], [9.041063, 4.12138, 10.871341], [7.387194, 1.887268, 10.233129], [9.044136, -0.353928, 9.442518], [7.391468, 4.851486, 8.58948], [9.047797, 2.576001, 8.080572], [7.384777, 0.311685, 7.344991], [9.057309, 5.524061, 6.036088], [7.39847, 3.201516, 6.041175]]}}], "run_times": ["r²SCAN equation of state in the DFT code (1 atoms): 13 s on 16 vCPUs (Intel Xeon).", "vibrations with the learned potential PET-OMat (128 atoms): 99 s on 16 vCPUs (AMD EPYC).", "search for sites, and vibrations, with the learned potential PET-OMat, 4 runs (80 to 128 atoms): 107 to 143 s each on 16 vCPUs (AMD EPYC).", "r²SCAN relaxation, 11 runs (80 to 128 atoms): 41 to 1,330 s each on 16 vCPUs (AMD EPYC, Intel Xeon).", "search for the boundary's structure with the learned potential PET-OMat, 3 runs (80 to 108 atoms): 35 to 61 s each on 16 vCPUs (AMD EPYC)."]}